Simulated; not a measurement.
{"series": "XPS shifts: added H atoms in amorphous In–Zn oxide (In:Zn = 1:5)", "what_changes": "the site", "about": "These values are gathered from the members' own records, and the series may have further members that aren't given here. A pair of members is compared in the methods that have both. The methods disagree on it if two put it in opposite orders, each by more than any stated margin, and it's otherwise too close to tell if one is within that margin. Signs are counted likewise. A percentage is null where the mean size is within the margin. Agreement between methods doesn't show that they're right.", "quantities": [{"quantity": "the change from the perfect film in the mean initial-state shift of the O within 4 Å of the defect at charge −1, in eV", "methods_and_checks": ["Plane-wave PAW DFT in VASP 6.6.1, with the potentials In_d, Ga_d_GW, Zn, O and H, at 450 eV, in a periodic amorphous cell of about 72 metal atoms, made self-consistent at the one k-point (¼, ¼, ¼). Each run begins with a rough one in PBEsol, which in a charged cell gives a BRMIX warning, as it starts from neutral atoms. Every run is a single point at a structure that r²SCAN relaxed in our DFT code, in a cell that a learned potential had quenched. A defect's structure is a minimum from a search about one site. It needn't be the lowest there, nor its charge the stable one. The cell has one defect for about 100 O, and a uniform background cancels any charge. Its O are matched to the perfect film's by the least movement, which also names any vacant site, and a distance from the defect is from the nearest of that site and its H. r²SCAN and LAK are meta-GGAs, and HSE06 is a screened hybrid. A shift is a core electron's binding energy, as XPS sees it, less its element's mean in the perfect cell. An initial-state shift has no hole, and is that of the depth of r²SCAN's 1s level, for the metals too. A shift with the hole comes from the cost in total energy of taking an electron from one atom's O 1s, In 3d, Ga 2p or Zn 2p shell and out of the cell, while the valence electrons relax, without spin, and the atoms and the other core electrons are held. That cost less the 1s level's depth is set against its mean over eight O, or two atoms of that metal, drawn at random from the perfect cell, and the difference is added to the initial-state shift. A defect's cell is aligned with the perfect one on the levels of the half of the atoms that lie furthest from the defect. The atoms described are any hydroxyl's O, the nearest metal to any H on metal and, where electrons are trapped, the nearby metal or pair of metals whose spheres gain most s electrons in r²SCAN. Beside an H, those must also match the metals that hold the electrons in our DFT code. If that leaves no O or no metal, the most changed one is added, which is that within 4 Å whose 1s level the defect moves most, up or down. In, Ga and Zn count as bonded to O within 2.65, 2.35 and 2.5 Å, and to H within 2.45, 2.2 and 2.25, and H to O within 1.3. An initial-state shift can have the wrong sign beside a defect: in our first 450 or so defects, r²SCAN's hole added 0.4 to 1.0 eV at a hydroxyl, and took 0.3 to 1.0 eV from a metal with trapped electrons, 0.2 ± 0.1 from a hydride's metal and 0.1 ± 0.2 from an O beside a vacancy. Beside a charged defect that was alone, with no free carriers, the shifts would be roughly 0.2 eV higher for each positive charge and lower for each negative one, which can be 100% of them, and that isn't added. The few drawn atoms leave the zero of the shifts with a hole unsure by about 0.04 eV, or 8% of a shift of 0.5 eV. In five defects' cells, a cutoff of 600 eV or four k-points moved r²SCAN's shifts by at most 0.01 eV, or 2% of their mean size. Between gases, such shifts were within about 5% of those of PySCF with all electrons, though each metal had only two or three gases. No larger cell was tried, and no second code has repeated a film. Against hydroxyls' measured O 1s shifts in eight crystalline hydroxides and oxyhydroxides, r²SCAN's were 14% (0.16 eV) off on average, mostly too small, which passes our bar of 25%. LAK's and HSE06's were 12% off. In amorphous InGaZnO₄, ZnGa₂O₄ and ZnAl₂O₄, seven separations of O 1s from a metal's line, less the same in that metal's own oxide, were 92% (0.23 eV) off in r²SCAN, which misses that bar, though the sources themselves scatter by 0.1 to 0.3 eV. The shifts of metal–metal bonds in GaSe and InSe had the right sign and were 33% too small, but are too few for a test. No shift at a vacancy or a hydride was checked."], "members": [{"member": "cell 1, site 129", "note": "Its form is of a sort that usually isn't the lowest at this charge.", "r²SCAN": -0.24}, {"member": "cell 1, site 131", "note": "Its form is of a sort that usually isn't the lowest at this charge.", "r²SCAN": -0.05}, {"member": "cell 1, site 141", "note": "Its form is of a sort that usually isn't the lowest at this charge.", "r²SCAN": -0.01}, {"member": "cell 1, site 148", "note": "Its form is of a sort that usually isn't the lowest at this charge.", "r²SCAN": -0.03}, {"member": "cell 2, site 101", "note": "Its form lies over another that a wider search found at its site. Its form is of a sort that usually isn't the lowest at this charge.", "r²SCAN": 0.04}, {"member": "cell 2, site 101, from a later search", "note": "Its form is of a sort that usually isn't the lowest at this charge.", "r²SCAN": 0.16}, {"member": "cell 2, site 143", "note": "Its form is of a sort that usually isn't the lowest at this charge.", "r²SCAN": -0.13}, {"member": "cell 2, site 79", "note": "Its form is of a sort that usually isn't the lowest at this charge.", "r²SCAN": -0.23}, {"member": "cell 2, site 94", "note": "Its form is of a sort that usually isn't the lowest at this charge.", "r²SCAN": -0.12}, {"member": "cell 3, site 128", "note": "Its form is of a sort that usually isn't the lowest at this charge.", "r²SCAN": -0.2}, {"member": "cell 3, site 145", "note": "Its form leaves a lasting rearrangement of the film. Its form is of a sort that usually isn't the lowest at this charge.", "r²SCAN": -0.03}, {"member": "cell 3, site 78", "note": "Its form is of a sort that usually isn't the lowest at this charge.", "r²SCAN": -0.21}, {"member": "cell 3, site 88", "note": "Its form leaves a lasting rearrangement of the film. Its form is of a sort that usually isn't the lowest at this charge.", "r²SCAN": -0.09}, {"member": "cell 4, site 113", "note": "Its form is of a sort that usually isn't the lowest at this charge.", "r²SCAN": -0.18}, {"member": "cell 4, site 115", "note": "Its form is of a sort that usually isn't the lowest at this charge.", "r²SCAN": -0.19}, {"member": "cell 4, site 76", "note": "Its form is of a sort that usually isn't the lowest at this charge.", "r²SCAN": -0.11}, {"member": "cell 4, site 79", "note": "Its form leaves a lasting rearrangement of the film. Its form is of a sort that usually isn't the lowest at this charge.", "r²SCAN": 0.05}, {"member": "cell 5, site 104", "note": "Its form leaves a lasting rearrangement of the film. Its form is of a sort that usually isn't the lowest at this charge.", "r²SCAN": 0.01}, {"member": "cell 5, site 147", "note": "Its form leaves a lasting rearrangement of the film. Its form is of a sort that usually isn't the lowest at this charge.", "r²SCAN": -0.04}, {"member": "cell 5, site 81", "note": "Its form is of a sort that usually isn't the lowest at this charge.", "r²SCAN": 0.18}, {"member": "cell 6, site 103", "note": "Its form leaves a lasting rearrangement of the film. Its form is of a sort that usually isn't the lowest at this charge. Its form relaxes to another structure in HSE06.", "r²SCAN": -0.08}, {"member": "cell 6, site 120", "note": "Its form is of a sort that usually isn't the lowest at this charge.", "r²SCAN": -0.16}, {"member": "cell 6, site 72", "note": "Its form is of a sort that usually isn't the lowest at this charge.", "r²SCAN": -0.14}, {"member": "cell 6, site 99", "note": "Its form is of a sort that usually isn't the lowest at this charge.", "r²SCAN": -0.08}]}, {"quantity": "the change from the perfect film in the number of the cell's O with an initial-state shift of over +0.8 eV at charge −1", "methods_and_checks": ["Plane-wave PAW DFT in VASP 6.6.1, with the potentials In_d, Ga_d_GW, Zn, O and H, at 450 eV, in a periodic amorphous cell of about 72 metal atoms, made self-consistent at the one k-point (¼, ¼, ¼). Each run begins with a rough one in PBEsol, which in a charged cell gives a BRMIX warning, as it starts from neutral atoms. Every run is a single point at a structure that r²SCAN relaxed in our DFT code, in a cell that a learned potential had quenched. A defect's structure is a minimum from a search about one site. It needn't be the lowest there, nor its charge the stable one. The cell has one defect for about 100 O, and a uniform background cancels any charge. Its O are matched to the perfect film's by the least movement, which also names any vacant site, and a distance from the defect is from the nearest of that site and its H. r²SCAN and LAK are meta-GGAs, and HSE06 is a screened hybrid. A shift is a core electron's binding energy, as XPS sees it, less its element's mean in the perfect cell. An initial-state shift has no hole, and is that of the depth of r²SCAN's 1s level, for the metals too. A shift with the hole comes from the cost in total energy of taking an electron from one atom's O 1s, In 3d, Ga 2p or Zn 2p shell and out of the cell, while the valence electrons relax, without spin, and the atoms and the other core electrons are held. That cost less the 1s level's depth is set against its mean over eight O, or two atoms of that metal, drawn at random from the perfect cell, and the difference is added to the initial-state shift. A defect's cell is aligned with the perfect one on the levels of the half of the atoms that lie furthest from the defect. The atoms described are any hydroxyl's O, the nearest metal to any H on metal and, where electrons are trapped, the nearby metal or pair of metals whose spheres gain most s electrons in r²SCAN. Beside an H, those must also match the metals that hold the electrons in our DFT code. If that leaves no O or no metal, the most changed one is added, which is that within 4 Å whose 1s level the defect moves most, up or down. In, Ga and Zn count as bonded to O within 2.65, 2.35 and 2.5 Å, and to H within 2.45, 2.2 and 2.25, and H to O within 1.3. An initial-state shift can have the wrong sign beside a defect: in our first 450 or so defects, r²SCAN's hole added 0.4 to 1.0 eV at a hydroxyl, and took 0.3 to 1.0 eV from a metal with trapped electrons, 0.2 ± 0.1 from a hydride's metal and 0.1 ± 0.2 from an O beside a vacancy. Beside a charged defect that was alone, with no free carriers, the shifts would be roughly 0.2 eV higher for each positive charge and lower for each negative one, which can be 100% of them, and that isn't added. The few drawn atoms leave the zero of the shifts with a hole unsure by about 0.04 eV, or 8% of a shift of 0.5 eV. In five defects' cells, a cutoff of 600 eV or four k-points moved r²SCAN's shifts by at most 0.01 eV, or 2% of their mean size. Between gases, such shifts were within about 5% of those of PySCF with all electrons, though each metal had only two or three gases. No larger cell was tried, and no second code has repeated a film. Against hydroxyls' measured O 1s shifts in eight crystalline hydroxides and oxyhydroxides, r²SCAN's were 14% (0.16 eV) off on average, mostly too small, which passes our bar of 25%. LAK's and HSE06's were 12% off. In amorphous InGaZnO₄, ZnGa₂O₄ and ZnAl₂O₄, seven separations of O 1s from a metal's line, less the same in that metal's own oxide, were 92% (0.23 eV) off in r²SCAN, which misses that bar, though the sources themselves scatter by 0.1 to 0.3 eV. The shifts of metal–metal bonds in GaSe and InSe had the right sign and were 33% too small, but are too few for a test. No shift at a vacancy or a hydride was checked."], "members": [{"member": "cell 1, site 129", "note": "Its form is of a sort that usually isn't the lowest at this charge.", "r²SCAN": -1.0}, {"member": "cell 1, site 131", "note": "Its form is of a sort that usually isn't the lowest at this charge.", "r²SCAN": 0.0}, {"member": "cell 1, site 141", "note": "Its form is of a sort that usually isn't the lowest at this charge.", "r²SCAN": 0.0}, {"member": "cell 1, site 148", "note": "Its form is of a sort that usually isn't the lowest at this charge.", "r²SCAN": 0.0}, {"member": "cell 2, site 101", "note": "Its form lies over another that a wider search found at its site. Its form is of a sort that usually isn't the lowest at this charge.", "r²SCAN": 0.0}, {"member": "cell 2, site 101, from a later search", "note": "Its form is of a sort that usually isn't the lowest at this charge.", "r²SCAN": 0.0}, {"member": "cell 2, site 143", "note": "Its form is of a sort that usually isn't the lowest at this charge.", "r²SCAN": 0.0}, {"member": "cell 2, site 79", "note": "Its form is of a sort that usually isn't the lowest at this charge.", "r²SCAN": 0.0}, {"member": "cell 2, site 94", "note": "Its form is of a sort that usually isn't the lowest at this charge.", "r²SCAN": 0.0}, {"member": "cell 3, site 128", "note": "Its form is of a sort that usually isn't the lowest at this charge.", "r²SCAN": 0.0}, {"member": "cell 3, site 145", "note": "Its form leaves a lasting rearrangement of the film. Its form is of a sort that usually isn't the lowest at this charge.", "r²SCAN": 0.0}, {"member": "cell 3, site 78", "note": "Its form is of a sort that usually isn't the lowest at this charge.", "r²SCAN": 0.0}, {"member": "cell 3, site 88", "note": "Its form leaves a lasting rearrangement of the film. Its form is of a sort that usually isn't the lowest at this charge.", "r²SCAN": 0.0}, {"member": "cell 4, site 113", "note": "Its form is of a sort that usually isn't the lowest at this charge.", "r²SCAN": 0.0}, {"member": "cell 4, site 115", "note": "Its form is of a sort that usually isn't the lowest at this charge.", "r²SCAN": 0.0}, {"member": "cell 4, site 76", "note": "Its form is of a sort that usually isn't the lowest at this charge.", "r²SCAN": 0.0}, {"member": "cell 4, site 79", "note": "Its form leaves a lasting rearrangement of the film. Its form is of a sort that usually isn't the lowest at this charge.", "r²SCAN": 0.0}, {"member": "cell 5, site 104", "note": "Its form leaves a lasting rearrangement of the film. Its form is of a sort that usually isn't the lowest at this charge.", "r²SCAN": 0.0}, {"member": "cell 5, site 147", "note": "Its form leaves a lasting rearrangement of the film. Its form is of a sort that usually isn't the lowest at this charge.", "r²SCAN": 0.0}, {"member": "cell 5, site 81", "note": "Its form is of a sort that usually isn't the lowest at this charge.", "r²SCAN": 0.0}, {"member": "cell 6, site 103", "note": "Its form leaves a lasting rearrangement of the film. Its form is of a sort that usually isn't the lowest at this charge. Its form relaxes to another structure in HSE06.", "r²SCAN": 0.0}, {"member": "cell 6, site 120", "note": "Its form is of a sort that usually isn't the lowest at this charge.", "r²SCAN": 0.0}, {"member": "cell 6, site 72", "note": "Its form is of a sort that usually isn't the lowest at this charge.", "r²SCAN": 0.0}, {"member": "cell 6, site 99", "note": "Its form is of a sort that usually isn't the lowest at this charge.", "r²SCAN": 0.0}]}, {"quantity": "the change from the perfect film in the mean initial-state shift of the O other than a hydroxyl's within 4 Å of the defect at charge −1 (with two electrons trapped on metals), in eV", "methods_and_checks": ["Plane-wave PAW DFT in VASP 6.6.1, with the potentials In_d, Ga_d_GW, Zn, O and H, at 450 eV, in a periodic amorphous cell of about 72 metal atoms, made self-consistent at the one k-point (¼, ¼, ¼). Each run begins with a rough one in PBEsol, which in a charged cell gives a BRMIX warning, as it starts from neutral atoms. Every run is a single point at a structure that r²SCAN relaxed in our DFT code, in a cell that a learned potential had quenched. A defect's structure is a minimum from a search about one site. It needn't be the lowest there, nor its charge the stable one. The cell has one defect for about 100 O, and a uniform background cancels any charge. Its O are matched to the perfect film's by the least movement, which also names any vacant site, and a distance from the defect is from the nearest of that site and its H. r²SCAN and LAK are meta-GGAs, and HSE06 is a screened hybrid. A shift is a core electron's binding energy, as XPS sees it, less its element's mean in the perfect cell. An initial-state shift has no hole, and is that of the depth of r²SCAN's 1s level, for the metals too. A shift with the hole comes from the cost in total energy of taking an electron from one atom's O 1s, In 3d, Ga 2p or Zn 2p shell and out of the cell, while the valence electrons relax, without spin, and the atoms and the other core electrons are held. That cost less the 1s level's depth is set against its mean over eight O, or two atoms of that metal, drawn at random from the perfect cell, and the difference is added to the initial-state shift. A defect's cell is aligned with the perfect one on the levels of the half of the atoms that lie furthest from the defect. The atoms described are any hydroxyl's O, the nearest metal to any H on metal and, where electrons are trapped, the nearby metal or pair of metals whose spheres gain most s electrons in r²SCAN. Beside an H, those must also match the metals that hold the electrons in our DFT code. If that leaves no O or no metal, the most changed one is added, which is that within 4 Å whose 1s level the defect moves most, up or down. In, Ga and Zn count as bonded to O within 2.65, 2.35 and 2.5 Å, and to H within 2.45, 2.2 and 2.25, and H to O within 1.3. An initial-state shift can have the wrong sign beside a defect: in our first 450 or so defects, r²SCAN's hole added 0.4 to 1.0 eV at a hydroxyl, and took 0.3 to 1.0 eV from a metal with trapped electrons, 0.2 ± 0.1 from a hydride's metal and 0.1 ± 0.2 from an O beside a vacancy. Beside a charged defect that was alone, with no free carriers, the shifts would be roughly 0.2 eV higher for each positive charge and lower for each negative one, which can be 100% of them, and that isn't added. The few drawn atoms leave the zero of the shifts with a hole unsure by about 0.04 eV, or 8% of a shift of 0.5 eV. In five defects' cells, a cutoff of 600 eV or four k-points moved r²SCAN's shifts by at most 0.01 eV, or 2% of their mean size. Between gases, such shifts were within about 5% of those of PySCF with all electrons, though each metal had only two or three gases. No larger cell was tried, and no second code has repeated a film. Against hydroxyls' measured O 1s shifts in eight crystalline hydroxides and oxyhydroxides, r²SCAN's were 14% (0.16 eV) off on average, mostly too small, which passes our bar of 25%. LAK's and HSE06's were 12% off. In amorphous InGaZnO₄, ZnGa₂O₄ and ZnAl₂O₄, seven separations of O 1s from a metal's line, less the same in that metal's own oxide, were 92% (0.23 eV) off in r²SCAN, which misses that bar, though the sources themselves scatter by 0.1 to 0.3 eV. The shifts of metal–metal bonds in GaSe and InSe had the right sign and were 33% too small, but are too few for a test. No shift at a vacancy or a hydride was checked."], "members": [{"member": "cell 1, site 129", "note": "Its form is of a sort that in HSE06 is almost never as stable as charge +1, except in Ga-rich films with no In.", "r²SCAN": -0.16}, {"member": "cell 1, site 131", "note": "Its form is shallow in r²SCAN, and may ionise in a larger cell. Its form leaves a lasting rearrangement of the film. Its form is of a sort that in HSE06 is almost never as stable as charge +1, except in Ga-rich films with no In.", "r²SCAN": -0.04}, {"member": "cell 1, site 141", "note": "Its form is shallow in r²SCAN, and may ionise in a larger cell. Its form is of a sort that in HSE06 is almost never as stable as charge +1, except in Ga-rich films with no In.", "r²SCAN": -0.02}, {"member": "cell 1, site 148", "note": "Its form leaves a lasting rearrangement of the film. Its form lies over another that a wider search found at its site. Its form is of a sort that in HSE06 is almost never as stable as charge +1, except in Ga-rich films with no In.", "r²SCAN": 0.04}, {"member": "cell 2, site 101", "note": "Its form is shallow in r²SCAN, and may ionise in a larger cell. Its form lies over another that a wider search found at its site. Its form is of a sort that in HSE06 is almost never as stable as charge +1, except in Ga-rich films with no In.", "r²SCAN": -0.07}, {"member": "cell 2, site 143", "note": "Its form is shallow in r²SCAN, and may ionise in a larger cell. Its form leaves a lasting rearrangement of the film. Its form is of a sort that in HSE06 is almost never as stable as charge +1, except in Ga-rich films with no In.", "r²SCAN": -0.04}, {"member": "cell 2, site 79", "note": "Its form is shallow in r²SCAN, and may ionise in a larger cell. Its form is of a sort that in HSE06 is almost never as stable as charge +1, except in Ga-rich films with no In.", "r²SCAN": -0.14}, {"member": "cell 2, site 94", "note": "Its form is shallow in r²SCAN, and may ionise in a larger cell. Its form is of a sort that in HSE06 is almost never as stable as charge +1, except in Ga-rich films with no In.", "r²SCAN": -0.06}, {"member": "cell 3, site 128", "note": "Its form is shallow in r²SCAN, and may ionise in a larger cell. Its form leaves a lasting rearrangement of the film. Its form lies over another that a wider search found at its site. Its form is of a sort that in HSE06 is almost never as stable as charge +1, except in Ga-rich films with no In.", "r²SCAN": -0.12}, {"member": "cell 3, site 145", "note": "Its form is shallow in r²SCAN, and may ionise in a larger cell. Its form leaves a lasting rearrangement of the film. Its form is of a sort that in HSE06 is almost never as stable as charge +1, except in Ga-rich films with no In.", "r²SCAN": 0.04}, {"member": "cell 3, site 78", "note": "Its form leaves a lasting rearrangement of the film. Its form lies over another that a wider search found at its site. Its form is of a sort that in HSE06 is almost never as stable as charge +1, except in Ga-rich films with no In.", "r²SCAN": -0.25}, {"member": "cell 3, site 88", "note": "Its form is shallow in r²SCAN, and may ionise in a larger cell. Its form lies over another that a wider search found at its site. Its form is of a sort that in HSE06 is almost never as stable as charge +1, except in Ga-rich films with no In.", "r²SCAN": -0.09}, {"member": "cell 4, site 113", "note": "Its form leaves a lasting rearrangement of the film. Its form is of a sort that in HSE06 is almost never as stable as charge +1, except in Ga-rich films with no In.", "r²SCAN": 0.02}, {"member": "cell 4, site 115", "note": "Its form is shallow in r²SCAN, and may ionise in a larger cell. Its form is of a sort that in HSE06 is almost never as stable as charge +1, except in Ga-rich films with no In.", "r²SCAN": -0.05}, {"member": "cell 4, site 76", "note": "Its form is shallow in r²SCAN, and may ionise in a larger cell. Its form is of a sort that in HSE06 is almost never as stable as charge +1, except in Ga-rich films with no In.", "r²SCAN": 0.0}, {"member": "cell 4, site 79", "note": "Its form is shallow in r²SCAN, and may ionise in a larger cell. Its form leaves a lasting rearrangement of the film. Its form is of a sort that in HSE06 is almost never as stable as charge +1, except in Ga-rich films with no In.", "r²SCAN": 0.08}, {"member": "cell 5, site 104", "note": "Its form is shallow in r²SCAN, and may ionise in a larger cell. Its form is of a sort that in HSE06 is almost never as stable as charge +1, except in Ga-rich films with no In.", "r²SCAN": 0.06}, {"member": "cell 5, site 147", "note": "Its form is of a sort that in HSE06 is almost never as stable as charge +1, except in Ga-rich films with no In.", "r²SCAN": 0.03}, {"member": "cell 5, site 81", "note": "Its form is shallow in r²SCAN, and may ionise in a larger cell. Its form is of a sort that in HSE06 is almost never as stable as charge +1, except in Ga-rich films with no In.", "r²SCAN": 0.01}, {"member": "cell 5, site 98", "note": "Its form is shallow in r²SCAN, and may ionise in a larger cell. Its form leaves a lasting rearrangement of the film. Its form is of a sort that in HSE06 is almost never as stable as charge +1, except in Ga-rich films with no In.", "r²SCAN": 0.03}, {"member": "cell 6, site 103", "note": "Its form is shallow in r²SCAN, and may ionise in a larger cell. Its form leaves a lasting rearrangement of the film. Its form is of a sort that in HSE06 is almost never as stable as charge +1, except in Ga-rich films with no In.", "r²SCAN": -0.19}, {"member": "cell 6, site 120", "note": "Its form is shallow in r²SCAN, and may ionise in a larger cell. Its form leaves a lasting rearrangement of the film. Its form is of a sort that in HSE06 is almost never as stable as charge +1, except in Ga-rich films with no In.", "r²SCAN": -0.04}, {"member": "cell 6, site 72", "note": "Its form is shallow in r²SCAN, and may ionise in a larger cell. Its form is of a sort that in HSE06 is almost never as stable as charge +1, except in Ga-rich films with no In.", "r²SCAN": 0.0}, {"member": "cell 6, site 99", "note": "Its form is shallow in r²SCAN, and may ionise in a larger cell. Its form is of a sort that in HSE06 is almost never as stable as charge +1, except in Ga-rich films with no In.", "r²SCAN": 0.01}]}, {"quantity": "the change from the perfect film in the number of the cell's O other than a hydroxyl's with an initial-state shift of over +0.8 eV at charge −1 (with two electrons trapped on metals)", "methods_and_checks": ["Plane-wave PAW DFT in VASP 6.6.1, with the potentials In_d, Ga_d_GW, Zn, O and H, at 450 eV, in a periodic amorphous cell of about 72 metal atoms, made self-consistent at the one k-point (¼, ¼, ¼). Each run begins with a rough one in PBEsol, which in a charged cell gives a BRMIX warning, as it starts from neutral atoms. Every run is a single point at a structure that r²SCAN relaxed in our DFT code, in a cell that a learned potential had quenched. A defect's structure is a minimum from a search about one site. It needn't be the lowest there, nor its charge the stable one. The cell has one defect for about 100 O, and a uniform background cancels any charge. Its O are matched to the perfect film's by the least movement, which also names any vacant site, and a distance from the defect is from the nearest of that site and its H. r²SCAN and LAK are meta-GGAs, and HSE06 is a screened hybrid. A shift is a core electron's binding energy, as XPS sees it, less its element's mean in the perfect cell. An initial-state shift has no hole, and is that of the depth of r²SCAN's 1s level, for the metals too. A shift with the hole comes from the cost in total energy of taking an electron from one atom's O 1s, In 3d, Ga 2p or Zn 2p shell and out of the cell, while the valence electrons relax, without spin, and the atoms and the other core electrons are held. That cost less the 1s level's depth is set against its mean over eight O, or two atoms of that metal, drawn at random from the perfect cell, and the difference is added to the initial-state shift. A defect's cell is aligned with the perfect one on the levels of the half of the atoms that lie furthest from the defect. The atoms described are any hydroxyl's O, the nearest metal to any H on metal and, where electrons are trapped, the nearby metal or pair of metals whose spheres gain most s electrons in r²SCAN. Beside an H, those must also match the metals that hold the electrons in our DFT code. If that leaves no O or no metal, the most changed one is added, which is that within 4 Å whose 1s level the defect moves most, up or down. In, Ga and Zn count as bonded to O within 2.65, 2.35 and 2.5 Å, and to H within 2.45, 2.2 and 2.25, and H to O within 1.3. An initial-state shift can have the wrong sign beside a defect: in our first 450 or so defects, r²SCAN's hole added 0.4 to 1.0 eV at a hydroxyl, and took 0.3 to 1.0 eV from a metal with trapped electrons, 0.2 ± 0.1 from a hydride's metal and 0.1 ± 0.2 from an O beside a vacancy. Beside a charged defect that was alone, with no free carriers, the shifts would be roughly 0.2 eV higher for each positive charge and lower for each negative one, which can be 100% of them, and that isn't added. The few drawn atoms leave the zero of the shifts with a hole unsure by about 0.04 eV, or 8% of a shift of 0.5 eV. In five defects' cells, a cutoff of 600 eV or four k-points moved r²SCAN's shifts by at most 0.01 eV, or 2% of their mean size. Between gases, such shifts were within about 5% of those of PySCF with all electrons, though each metal had only two or three gases. No larger cell was tried, and no second code has repeated a film. Against hydroxyls' measured O 1s shifts in eight crystalline hydroxides and oxyhydroxides, r²SCAN's were 14% (0.16 eV) off on average, mostly too small, which passes our bar of 25%. LAK's and HSE06's were 12% off. In amorphous InGaZnO₄, ZnGa₂O₄ and ZnAl₂O₄, seven separations of O 1s from a metal's line, less the same in that metal's own oxide, were 92% (0.23 eV) off in r²SCAN, which misses that bar, though the sources themselves scatter by 0.1 to 0.3 eV. The shifts of metal–metal bonds in GaSe and InSe had the right sign and were 33% too small, but are too few for a test. No shift at a vacancy or a hydride was checked."], "members": [{"member": "cell 1, site 129", "note": "Its form is of a sort that in HSE06 is almost never as stable as charge +1, except in Ga-rich films with no In.", "r²SCAN": -1.0}, {"member": "cell 1, site 131", "note": "Its form is shallow in r²SCAN, and may ionise in a larger cell. Its form leaves a lasting rearrangement of the film. Its form is of a sort that in HSE06 is almost never as stable as charge +1, except in Ga-rich films with no In.", "r²SCAN": 0.0}, {"member": "cell 1, site 141", "note": "Its form is shallow in r²SCAN, and may ionise in a larger cell. Its form is of a sort that in HSE06 is almost never as stable as charge +1, except in Ga-rich films with no In.", "r²SCAN": 0.0}, {"member": "cell 1, site 148", "note": "Its form leaves a lasting rearrangement of the film. Its form lies over another that a wider search found at its site. Its form is of a sort that in HSE06 is almost never as stable as charge +1, except in Ga-rich films with no In.", "r²SCAN": 0.0}, {"member": "cell 2, site 101", "note": "Its form is shallow in r²SCAN, and may ionise in a larger cell. Its form lies over another that a wider search found at its site. Its form is of a sort that in HSE06 is almost never as stable as charge +1, except in Ga-rich films with no In.", "r²SCAN": 0.0}, {"member": "cell 2, site 143", "note": "Its form is shallow in r²SCAN, and may ionise in a larger cell. Its form leaves a lasting rearrangement of the film. Its form is of a sort that in HSE06 is almost never as stable as charge +1, except in Ga-rich films with no In.", "r²SCAN": 0.0}, {"member": "cell 2, site 79", "note": "Its form is shallow in r²SCAN, and may ionise in a larger cell. Its form is of a sort that in HSE06 is almost never as stable as charge +1, except in Ga-rich films with no In.", "r²SCAN": 0.0}, {"member": "cell 2, site 94", "note": "Its form is shallow in r²SCAN, and may ionise in a larger cell. Its form is of a sort that in HSE06 is almost never as stable as charge +1, except in Ga-rich films with no In.", "r²SCAN": 0.0}, {"member": "cell 3, site 128", "note": "Its form is shallow in r²SCAN, and may ionise in a larger cell. Its form leaves a lasting rearrangement of the film. Its form lies over another that a wider search found at its site. Its form is of a sort that in HSE06 is almost never as stable as charge +1, except in Ga-rich films with no In.", "r²SCAN": 0.0}, {"member": "cell 3, site 145", "note": "Its form is shallow in r²SCAN, and may ionise in a larger cell. Its form leaves a lasting rearrangement of the film. Its form is of a sort that in HSE06 is almost never as stable as charge +1, except in Ga-rich films with no In.", "r²SCAN": 0.0}, {"member": "cell 3, site 78", "note": "Its form leaves a lasting rearrangement of the film. Its form lies over another that a wider search found at its site. Its form is of a sort that in HSE06 is almost never as stable as charge +1, except in Ga-rich films with no In.", "r²SCAN": 0.0}, {"member": "cell 3, site 88", "note": "Its form is shallow in r²SCAN, and may ionise in a larger cell. Its form lies over another that a wider search found at its site. Its form is of a sort that in HSE06 is almost never as stable as charge +1, except in Ga-rich films with no In.", "r²SCAN": 0.0}, {"member": "cell 4, site 113", "note": "Its form leaves a lasting rearrangement of the film. Its form is of a sort that in HSE06 is almost never as stable as charge +1, except in Ga-rich films with no In.", "r²SCAN": 0.0}, {"member": "cell 4, site 115", "note": "Its form is shallow in r²SCAN, and may ionise in a larger cell. Its form is of a sort that in HSE06 is almost never as stable as charge +1, except in Ga-rich films with no In.", "r²SCAN": 0.0}, {"member": "cell 4, site 76", "note": "Its form is shallow in r²SCAN, and may ionise in a larger cell. Its form is of a sort that in HSE06 is almost never as stable as charge +1, except in Ga-rich films with no In.", "r²SCAN": 0.0}, {"member": "cell 4, site 79", "note": "Its form is shallow in r²SCAN, and may ionise in a larger cell. Its form leaves a lasting rearrangement of the film. Its form is of a sort that in HSE06 is almost never as stable as charge +1, except in Ga-rich films with no In.", "r²SCAN": 1.0}, {"member": "cell 5, site 104", "note": "Its form is shallow in r²SCAN, and may ionise in a larger cell. Its form is of a sort that in HSE06 is almost never as stable as charge +1, except in Ga-rich films with no In.", "r²SCAN": -1.0}, {"member": "cell 5, site 147", "note": "Its form is of a sort that in HSE06 is almost never as stable as charge +1, except in Ga-rich films with no In.", "r²SCAN": -1.0}, {"member": "cell 5, site 81", "note": "Its form is shallow in r²SCAN, and may ionise in a larger cell. Its form is of a sort that in HSE06 is almost never as stable as charge +1, except in Ga-rich films with no In.", "r²SCAN": 0.0}, {"member": "cell 5, site 98", "note": "Its form is shallow in r²SCAN, and may ionise in a larger cell. Its form leaves a lasting rearrangement of the film. Its form is of a sort that in HSE06 is almost never as stable as charge +1, except in Ga-rich films with no In.", "r²SCAN": 0.0}, {"member": "cell 6, site 103", "note": "Its form is shallow in r²SCAN, and may ionise in a larger cell. Its form leaves a lasting rearrangement of the film. Its form is of a sort that in HSE06 is almost never as stable as charge +1, except in Ga-rich films with no In.", "r²SCAN": 0.0}, {"member": "cell 6, site 120", "note": "Its form is shallow in r²SCAN, and may ionise in a larger cell. Its form leaves a lasting rearrangement of the film. Its form is of a sort that in HSE06 is almost never as stable as charge +1, except in Ga-rich films with no In.", "r²SCAN": 0.0}, {"member": "cell 6, site 72", "note": "Its form is shallow in r²SCAN, and may ionise in a larger cell. Its form is of a sort that in HSE06 is almost never as stable as charge +1, except in Ga-rich films with no In.", "r²SCAN": 0.0}, {"member": "cell 6, site 99", "note": "Its form is shallow in r²SCAN, and may ionise in a larger cell. Its form is of a sort that in HSE06 is almost never as stable as charge +1, except in Ga-rich films with no In.", "r²SCAN": 0.0}]}, {"quantity": "the change from the perfect film in the mean initial-state shift of the O other than a hydroxyl's within 4 Å of the defect at charge +1, in eV", "methods_and_checks": ["Plane-wave PAW DFT in VASP 6.6.1, with the potentials In_d, Ga_d_GW, Zn, O and H, at 450 eV, in a periodic amorphous cell of about 72 metal atoms, made self-consistent at the one k-point (¼, ¼, ¼). Each run begins with a rough one in PBEsol, which in a charged cell gives a BRMIX warning, as it starts from neutral atoms. Every run is a single point at a structure that r²SCAN relaxed in our DFT code, in a cell that a learned potential had quenched. A defect's structure is a minimum from a search about one site. It needn't be the lowest there, nor its charge the stable one. The cell has one defect for about 100 O, and a uniform background cancels any charge. Its O are matched to the perfect film's by the least movement, which also names any vacant site, and a distance from the defect is from the nearest of that site and its H. r²SCAN and LAK are meta-GGAs, and HSE06 is a screened hybrid. A shift is a core electron's binding energy, as XPS sees it, less its element's mean in the perfect cell. An initial-state shift has no hole, and is that of the depth of r²SCAN's 1s level, for the metals too. A shift with the hole comes from the cost in total energy of taking an electron from one atom's O 1s, In 3d, Ga 2p or Zn 2p shell and out of the cell, while the valence electrons relax, without spin, and the atoms and the other core electrons are held. That cost less the 1s level's depth is set against its mean over eight O, or two atoms of that metal, drawn at random from the perfect cell, and the difference is added to the initial-state shift. A defect's cell is aligned with the perfect one on the levels of the half of the atoms that lie furthest from the defect. The atoms described are any hydroxyl's O, the nearest metal to any H on metal and, where electrons are trapped, the nearby metal or pair of metals whose spheres gain most s electrons in r²SCAN. Beside an H, those must also match the metals that hold the electrons in our DFT code. If that leaves no O or no metal, the most changed one is added, which is that within 4 Å whose 1s level the defect moves most, up or down. In, Ga and Zn count as bonded to O within 2.65, 2.35 and 2.5 Å, and to H within 2.45, 2.2 and 2.25, and H to O within 1.3. An initial-state shift can have the wrong sign beside a defect: in our first 450 or so defects, r²SCAN's hole added 0.4 to 1.0 eV at a hydroxyl, and took 0.3 to 1.0 eV from a metal with trapped electrons, 0.2 ± 0.1 from a hydride's metal and 0.1 ± 0.2 from an O beside a vacancy. Beside a charged defect that was alone, with no free carriers, the shifts would be roughly 0.2 eV higher for each positive charge and lower for each negative one, which can be 100% of them, and that isn't added. The few drawn atoms leave the zero of the shifts with a hole unsure by about 0.04 eV, or 8% of a shift of 0.5 eV. In five defects' cells, a cutoff of 600 eV or four k-points moved r²SCAN's shifts by at most 0.01 eV, or 2% of their mean size. Between gases, such shifts were within about 5% of those of PySCF with all electrons, though each metal had only two or three gases. No larger cell was tried, and no second code has repeated a film. Against hydroxyls' measured O 1s shifts in eight crystalline hydroxides and oxyhydroxides, r²SCAN's were 14% (0.16 eV) off on average, mostly too small, which passes our bar of 25%. LAK's and HSE06's were 12% off. In amorphous InGaZnO₄, ZnGa₂O₄ and ZnAl₂O₄, seven separations of O 1s from a metal's line, less the same in that metal's own oxide, were 92% (0.23 eV) off in r²SCAN, which misses that bar, though the sources themselves scatter by 0.1 to 0.3 eV. The shifts of metal–metal bonds in GaSe and InSe had the right sign and were 33% too small, but are too few for a test. No shift at a vacancy or a hydride was checked."], "members": [{"member": "cell 1, site 129", "r²SCAN": 0.13}, {"member": "cell 1, site 131", "note": "Its form leaves a lasting rearrangement of the film. Its form lies over another that a wider search found at its site.", "r²SCAN": 0.07}, {"member": "cell 1, site 131, from a later search", "note": "Its form leaves a lasting rearrangement of the film. Its form lies over another that a wider search found at its site.", "r²SCAN": -0.1}, {"member": "cell 1, site 141", "note": "Its form leaves a lasting rearrangement of the film.", "r²SCAN": -0.04}, {"member": "cell 1, site 148", "note": "Its form leaves a lasting rearrangement of the film. Its form lies over another that a wider search found at its site.", "r²SCAN": -0.01}, {"member": "cell 1, site 148, from a later search", "note": "Its form leaves a lasting rearrangement of the film.", "r²SCAN": -0.03}, {"member": "cell 2, site 101", "r²SCAN": 0.15}, {"member": "cell 2, site 143", "note": "Its form leaves a lasting rearrangement of the film.", "r²SCAN": 0.11}, {"member": "cell 2, site 79", "r²SCAN": 0.04}, {"member": "cell 2, site 94", "note": "Its form leaves a lasting rearrangement of the film. Its form lies over another that a wider search found at its site.", "r²SCAN": -0.14}, {"member": "cell 3, site 128", "note": "Its form leaves a lasting rearrangement of the film.", "r²SCAN": -0.09}, {"member": "cell 3, site 145", "note": "Its form lies over another that a wider search found at its site.", "r²SCAN": 0.18}, {"member": "cell 3, site 78", "note": "Its form lies over another that a wider search found at its site.", "r²SCAN": 0.08}, {"member": "cell 3, site 88", "note": "Its form leaves a lasting rearrangement of the film. Its form lies over another that a wider search found at its site.", "r²SCAN": 0.12}, {"member": "cell 3, site 88, from a later search", "r²SCAN": 0.08}, {"member": "cell 4, site 113", "r²SCAN": -0.05}, {"member": "cell 4, site 115", "note": "Its form leaves a lasting rearrangement of the film.", "r²SCAN": 0.26}, {"member": "cell 4, site 76", "r²SCAN": -0.08}, {"member": "cell 4, site 79", "r²SCAN": 0.04}, {"member": "cell 5, site 104", "r²SCAN": 0.03}, {"member": "cell 5, site 147", "r²SCAN": 0.07}, {"member": "cell 5, site 81", "note": "Its form leaves a lasting rearrangement of the film. Its form lies over another that a wider search found at its site.", "r²SCAN": 0.03}, {"member": "cell 5, site 98", "r²SCAN": 0.08}, {"member": "cell 6, site 103", "note": "Its form leaves a lasting rearrangement of the film.", "r²SCAN": 0.26}, {"member": "cell 6, site 120", "r²SCAN": 0.09}, {"member": "cell 6, site 72", "r²SCAN": 0.18}, {"member": "cell 6, site 99", "r²SCAN": 0.09}]}, {"quantity": "the change from the perfect film in the number of the cell's O other than a hydroxyl's with an initial-state shift of over +0.8 eV at charge +1", "methods_and_checks": ["Plane-wave PAW DFT in VASP 6.6.1, with the potentials In_d, Ga_d_GW, Zn, O and H, at 450 eV, in a periodic amorphous cell of about 72 metal atoms, made self-consistent at the one k-point (¼, ¼, ¼). Each run begins with a rough one in PBEsol, which in a charged cell gives a BRMIX warning, as it starts from neutral atoms. Every run is a single point at a structure that r²SCAN relaxed in our DFT code, in a cell that a learned potential had quenched. A defect's structure is a minimum from a search about one site. It needn't be the lowest there, nor its charge the stable one. The cell has one defect for about 100 O, and a uniform background cancels any charge. Its O are matched to the perfect film's by the least movement, which also names any vacant site, and a distance from the defect is from the nearest of that site and its H. r²SCAN and LAK are meta-GGAs, and HSE06 is a screened hybrid. A shift is a core electron's binding energy, as XPS sees it, less its element's mean in the perfect cell. An initial-state shift has no hole, and is that of the depth of r²SCAN's 1s level, for the metals too. A shift with the hole comes from the cost in total energy of taking an electron from one atom's O 1s, In 3d, Ga 2p or Zn 2p shell and out of the cell, while the valence electrons relax, without spin, and the atoms and the other core electrons are held. That cost less the 1s level's depth is set against its mean over eight O, or two atoms of that metal, drawn at random from the perfect cell, and the difference is added to the initial-state shift. A defect's cell is aligned with the perfect one on the levels of the half of the atoms that lie furthest from the defect. The atoms described are any hydroxyl's O, the nearest metal to any H on metal and, where electrons are trapped, the nearby metal or pair of metals whose spheres gain most s electrons in r²SCAN. Beside an H, those must also match the metals that hold the electrons in our DFT code. If that leaves no O or no metal, the most changed one is added, which is that within 4 Å whose 1s level the defect moves most, up or down. In, Ga and Zn count as bonded to O within 2.65, 2.35 and 2.5 Å, and to H within 2.45, 2.2 and 2.25, and H to O within 1.3. An initial-state shift can have the wrong sign beside a defect: in our first 450 or so defects, r²SCAN's hole added 0.4 to 1.0 eV at a hydroxyl, and took 0.3 to 1.0 eV from a metal with trapped electrons, 0.2 ± 0.1 from a hydride's metal and 0.1 ± 0.2 from an O beside a vacancy. Beside a charged defect that was alone, with no free carriers, the shifts would be roughly 0.2 eV higher for each positive charge and lower for each negative one, which can be 100% of them, and that isn't added. The few drawn atoms leave the zero of the shifts with a hole unsure by about 0.04 eV, or 8% of a shift of 0.5 eV. In five defects' cells, a cutoff of 600 eV or four k-points moved r²SCAN's shifts by at most 0.01 eV, or 2% of their mean size. Between gases, such shifts were within about 5% of those of PySCF with all electrons, though each metal had only two or three gases. No larger cell was tried, and no second code has repeated a film. Against hydroxyls' measured O 1s shifts in eight crystalline hydroxides and oxyhydroxides, r²SCAN's were 14% (0.16 eV) off on average, mostly too small, which passes our bar of 25%. LAK's and HSE06's were 12% off. In amorphous InGaZnO₄, ZnGa₂O₄ and ZnAl₂O₄, seven separations of O 1s from a metal's line, less the same in that metal's own oxide, were 92% (0.23 eV) off in r²SCAN, which misses that bar, though the sources themselves scatter by 0.1 to 0.3 eV. The shifts of metal–metal bonds in GaSe and InSe had the right sign and were 33% too small, but are too few for a test. No shift at a vacancy or a hydride was checked."], "members": [{"member": "cell 1, site 129", "r²SCAN": 0.0}, {"member": "cell 1, site 131", "note": "Its form leaves a lasting rearrangement of the film. Its form lies over another that a wider search found at its site.", "r²SCAN": 0.0}, {"member": "cell 1, site 131, from a later search", "note": "Its form leaves a lasting rearrangement of the film. Its form lies over another that a wider search found at its site.", "r²SCAN": 0.0}, {"member": "cell 1, site 141", "note": "Its form leaves a lasting rearrangement of the film.", "r²SCAN": 0.0}, {"member": "cell 1, site 148", "note": "Its form leaves a lasting rearrangement of the film. Its form lies over another that a wider search found at its site.", "r²SCAN": 0.0}, {"member": "cell 1, site 148, from a later search", "note": "Its form leaves a lasting rearrangement of the film.", "r²SCAN": 0.0}, {"member": "cell 2, site 101", "r²SCAN": 0.0}, {"member": "cell 2, site 143", "note": "Its form leaves a lasting rearrangement of the film.", "r²SCAN": 0.0}, {"member": "cell 2, site 79", "r²SCAN": 0.0}, {"member": "cell 2, site 94", "note": "Its form leaves a lasting rearrangement of the film. Its form lies over another that a wider search found at its site.", "r²SCAN": 0.0}, {"member": "cell 3, site 128", "note": "Its form leaves a lasting rearrangement of the film.", "r²SCAN": 0.0}, {"member": "cell 3, site 145", "note": "Its form lies over another that a wider search found at its site.", "r²SCAN": 0.0}, {"member": "cell 3, site 78", "note": "Its form lies over another that a wider search found at its site.", "r²SCAN": 0.0}, {"member": "cell 3, site 88", "note": "Its form leaves a lasting rearrangement of the film. Its form lies over another that a wider search found at its site.", "r²SCAN": 0.0}, {"member": "cell 3, site 88, from a later search", "r²SCAN": 0.0}, {"member": "cell 4, site 113", "r²SCAN": 0.0}, {"member": "cell 4, site 115", "note": "Its form leaves a lasting rearrangement of the film.", "r²SCAN": 0.0}, {"member": "cell 4, site 76", "r²SCAN": 0.0}, {"member": "cell 4, site 79", "r²SCAN": 0.0}, {"member": "cell 5, site 104", "r²SCAN": 0.0}, {"member": "cell 5, site 147", "r²SCAN": 0.0}, {"member": "cell 5, site 81", "note": "Its form leaves a lasting rearrangement of the film. Its form lies over another that a wider search found at its site.", "r²SCAN": 0.0}, {"member": "cell 5, site 98", "r²SCAN": 0.0}, {"member": "cell 6, site 103", "note": "Its form leaves a lasting rearrangement of the film.", "r²SCAN": 0.0}, {"member": "cell 6, site 120", "r²SCAN": 0.0}, {"member": "cell 6, site 72", "r²SCAN": 0.0}, {"member": "cell 6, site 99", "r²SCAN": 0.0}]}, {"quantity": "the In 3d shift of a metal with a share of the trapped electrons at charge −1 (with two electrons trapped on metals), with the hole, in eV", "methods_and_checks": ["Plane-wave PAW DFT in VASP 6.6.1, with the potentials In_d, Ga_d_GW, Zn, O and H, at 450 eV, in a periodic amorphous cell of about 72 metal atoms, made self-consistent at the one k-point (¼, ¼, ¼). Each run begins with a rough one in PBEsol, which in a charged cell gives a BRMIX warning, as it starts from neutral atoms. Every run is a single point at a structure that r²SCAN relaxed in our DFT code, in a cell that a learned potential had quenched. A defect's structure is a minimum from a search about one site. It needn't be the lowest there, nor its charge the stable one. The cell has one defect for about 100 O, and a uniform background cancels any charge. Its O are matched to the perfect film's by the least movement, which also names any vacant site, and a distance from the defect is from the nearest of that site and its H. r²SCAN and LAK are meta-GGAs, and HSE06 is a screened hybrid. A shift is a core electron's binding energy, as XPS sees it, less its element's mean in the perfect cell. An initial-state shift has no hole, and is that of the depth of r²SCAN's 1s level, for the metals too. A shift with the hole comes from the cost in total energy of taking an electron from one atom's O 1s, In 3d, Ga 2p or Zn 2p shell and out of the cell, while the valence electrons relax, without spin, and the atoms and the other core electrons are held. That cost less the 1s level's depth is set against its mean over eight O, or two atoms of that metal, drawn at random from the perfect cell, and the difference is added to the initial-state shift. A defect's cell is aligned with the perfect one on the levels of the half of the atoms that lie furthest from the defect. The atoms described are any hydroxyl's O, the nearest metal to any H on metal and, where electrons are trapped, the nearby metal or pair of metals whose spheres gain most s electrons in r²SCAN. Beside an H, those must also match the metals that hold the electrons in our DFT code. If that leaves no O or no metal, the most changed one is added, which is that within 4 Å whose 1s level the defect moves most, up or down. In, Ga and Zn count as bonded to O within 2.65, 2.35 and 2.5 Å, and to H within 2.45, 2.2 and 2.25, and H to O within 1.3. An initial-state shift can have the wrong sign beside a defect: in our first 450 or so defects, r²SCAN's hole added 0.4 to 1.0 eV at a hydroxyl, and took 0.3 to 1.0 eV from a metal with trapped electrons, 0.2 ± 0.1 from a hydride's metal and 0.1 ± 0.2 from an O beside a vacancy. Beside a charged defect that was alone, with no free carriers, the shifts would be roughly 0.2 eV higher for each positive charge and lower for each negative one, which can be 100% of them, and that isn't added. The few drawn atoms leave the zero of the shifts with a hole unsure by about 0.04 eV, or 8% of a shift of 0.5 eV. In five defects' cells, a cutoff of 600 eV or four k-points moved r²SCAN's shifts by at most 0.01 eV, or 2% of their mean size. Between gases, such shifts were within about 5% of those of PySCF with all electrons, though each metal had only two or three gases. No larger cell was tried, and no second code has repeated a film. Against hydroxyls' measured O 1s shifts in eight crystalline hydroxides and oxyhydroxides, r²SCAN's were 14% (0.16 eV) off on average, mostly too small, which passes our bar of 25%. LAK's and HSE06's were 12% off. In amorphous InGaZnO₄, ZnGa₂O₄ and ZnAl₂O₄, seven separations of O 1s from a metal's line, less the same in that metal's own oxide, were 92% (0.23 eV) off in r²SCAN, which misses that bar, though the sources themselves scatter by 0.1 to 0.3 eV. The shifts of metal–metal bonds in GaSe and InSe had the right sign and were 33% too small, but are too few for a test. No shift at a vacancy or a hydride was checked."], "members": [{"member": "cell 1, site 129, In 3 (3 O)", "note": "Its form is of a sort that in HSE06 is almost never as stable as charge +1, except in Ga-rich films with no In.", "r²SCAN": -0.24, "LAK": -0.26, "HSE06": -0.28}, {"member": "cell 1, site 131, In 2 (3 O)", "note": "Its form is shallow in r²SCAN, and may ionise in a larger cell. Its form leaves a lasting rearrangement of the film. Its form is of a sort that in HSE06 is almost never as stable as charge +1, except in Ga-rich films with no In.", "r²SCAN": -0.42, "LAK": -0.43, "HSE06": -0.46}, {"member": "cell 2, site 143, In 3 (4 O)", "note": "Its form is shallow in r²SCAN, and may ionise in a larger cell. Its form leaves a lasting rearrangement of the film. Its form is of a sort that in HSE06 is almost never as stable as charge +1, except in Ga-rich films with no In.", "r²SCAN": -0.8, "LAK": -0.86, "HSE06": -1.01}, {"member": "cell 2, site 79, In 2 (4 O)", "note": "Its form is shallow in r²SCAN, and may ionise in a larger cell. Its form is of a sort that in HSE06 is almost never as stable as charge +1, except in Ga-rich films with no In.", "r²SCAN": -0.44, "LAK": -0.41, "HSE06": -0.54}, {"member": "cell 2, site 94, In 10 (3 O)", "note": "Its form is shallow in r²SCAN, and may ionise in a larger cell. Its form is of a sort that in HSE06 is almost never as stable as charge +1, except in Ga-rich films with no In.", "r²SCAN": -0.76, "LAK": -0.77, "HSE06": -0.87}, {"member": "cell 3, site 128, In 2 (3 O)", "note": "Its form is shallow in r²SCAN, and may ionise in a larger cell. Its form leaves a lasting rearrangement of the film. Its form lies over another that a wider search found at its site. Its form is of a sort that in HSE06 is almost never as stable as charge +1, except in Ga-rich films with no In.", "r²SCAN": -0.43, "LAK": -0.48, "HSE06": -0.45}, {"member": "cell 3, site 78, In 7 (3 O)", "note": "Its form leaves a lasting rearrangement of the film. Its form lies over another that a wider search found at its site. Its form is of a sort that in HSE06 is almost never as stable as charge +1, except in Ga-rich films with no In.", "r²SCAN": 0.05, "LAK": 0.06, "HSE06": 0.11}, {"member": "cell 4, site 115, In 7 (3 O)", "note": "Its form is shallow in r²SCAN, and may ionise in a larger cell. Its form is of a sort that in HSE06 is almost never as stable as charge +1, except in Ga-rich films with no In.", "r²SCAN": -0.94, "LAK": -1.0, "HSE06": -1.11}, {"member": "cell 4, site 76, In 6 (3 O)", "note": "Its form is shallow in r²SCAN, and may ionise in a larger cell. Its form is of a sort that in HSE06 is almost never as stable as charge +1, except in Ga-rich films with no In.", "r²SCAN": -0.59, "LAK": -0.63, "HSE06": -0.68}, {"member": "cell 4, site 79, In 4 (4 O)", "note": "Its form is shallow in r²SCAN, and may ionise in a larger cell. Its form leaves a lasting rearrangement of the film. Its form is of a sort that in HSE06 is almost never as stable as charge +1, except in Ga-rich films with no In.", "r²SCAN": -0.63, "LAK": -0.68, "HSE06": -0.73}, {"member": "cell 5, site 104, In 7 (4 O)", "note": "Its form is shallow in r²SCAN, and may ionise in a larger cell. Its form is of a sort that in HSE06 is almost never as stable as charge +1, except in Ga-rich films with no In.", "r²SCAN": -0.75, "LAK": -0.8, "HSE06": -0.92}, {"member": "cell 5, site 98, In 3 (5 O)", "note": "Its form is shallow in r²SCAN, and may ionise in a larger cell. Its form leaves a lasting rearrangement of the film. Its form is of a sort that in HSE06 is almost never as stable as charge +1, except in Ga-rich films with no In.", "r²SCAN": -0.57, "LAK": -0.61, "HSE06": -0.74}, {"member": "cell 6, site 103, In 11 (4 O)", "note": "Its form is shallow in r²SCAN, and may ionise in a larger cell. Its form leaves a lasting rearrangement of the film. Its form is of a sort that in HSE06 is almost never as stable as charge +1, except in Ga-rich films with no In.", "r²SCAN": -0.75, "LAK": -0.81, "HSE06": -0.88}, {"member": "cell 6, site 120, In 4 (4 O)", "note": "Its form is shallow in r²SCAN, and may ionise in a larger cell. Its form leaves a lasting rearrangement of the film. Its form is of a sort that in HSE06 is almost never as stable as charge +1, except in Ga-rich films with no In.", "r²SCAN": -0.32, "LAK": -0.34, "HSE06": -0.42}], "agreement": {"margin": 0.05, "all methods": {"on_each_member's_sign": {"agree": 13, "disagree": 0, "too_close_to_tell": 1}, "on_each_pair's_order": {"agree": 77, "disagree": 1, "too_close_to_tell": 13}}, "LAK against r²SCAN": {"on_each_member's_sign": {"agree": 13, "disagree": 0, "too_close_to_tell": 1}, "on_each_pair's_order": {"agree": 80, "disagree": 0, "too_close_to_tell": 11}, "mean_difference": -0.0307, "mean_absolute_difference_as_percent_of_the_mean_size": 6.6, "mean_absolute_difference_in_changes_between_members_as_percent_of_their_mean_size": 10.6}, "HSE06 against r²SCAN": {"on_each_member's_sign": {"agree": 13, "disagree": 0, "too_close_to_tell": 1}, "on_each_pair's_order": {"agree": 77, "disagree": 0, "too_close_to_tell": 14}, "mean_difference": -0.0993, "mean_absolute_difference_as_percent_of_the_mean_size": 19.6, "mean_absolute_difference_in_changes_between_members_as_percent_of_their_mean_size": 27.2}}}, {"quantity": "the O 1s shift of a hydroxyl's O at charge +1, with the hole, in eV", "methods_and_checks": ["Plane-wave PAW DFT in VASP 6.6.1, with the potentials In_d, Ga_d_GW, Zn, O and H, at 450 eV, in a periodic amorphous cell of about 72 metal atoms, made self-consistent at the one k-point (¼, ¼, ¼). Each run begins with a rough one in PBEsol, which in a charged cell gives a BRMIX warning, as it starts from neutral atoms. Every run is a single point at a structure that r²SCAN relaxed in our DFT code, in a cell that a learned potential had quenched. A defect's structure is a minimum from a search about one site. It needn't be the lowest there, nor its charge the stable one. The cell has one defect for about 100 O, and a uniform background cancels any charge. Its O are matched to the perfect film's by the least movement, which also names any vacant site, and a distance from the defect is from the nearest of that site and its H. r²SCAN and LAK are meta-GGAs, and HSE06 is a screened hybrid. A shift is a core electron's binding energy, as XPS sees it, less its element's mean in the perfect cell. An initial-state shift has no hole, and is that of the depth of r²SCAN's 1s level, for the metals too. A shift with the hole comes from the cost in total energy of taking an electron from one atom's O 1s, In 3d, Ga 2p or Zn 2p shell and out of the cell, while the valence electrons relax, without spin, and the atoms and the other core electrons are held. That cost less the 1s level's depth is set against its mean over eight O, or two atoms of that metal, drawn at random from the perfect cell, and the difference is added to the initial-state shift. A defect's cell is aligned with the perfect one on the levels of the half of the atoms that lie furthest from the defect. The atoms described are any hydroxyl's O, the nearest metal to any H on metal and, where electrons are trapped, the nearby metal or pair of metals whose spheres gain most s electrons in r²SCAN. Beside an H, those must also match the metals that hold the electrons in our DFT code. If that leaves no O or no metal, the most changed one is added, which is that within 4 Å whose 1s level the defect moves most, up or down. In, Ga and Zn count as bonded to O within 2.65, 2.35 and 2.5 Å, and to H within 2.45, 2.2 and 2.25, and H to O within 1.3. An initial-state shift can have the wrong sign beside a defect: in our first 450 or so defects, r²SCAN's hole added 0.4 to 1.0 eV at a hydroxyl, and took 0.3 to 1.0 eV from a metal with trapped electrons, 0.2 ± 0.1 from a hydride's metal and 0.1 ± 0.2 from an O beside a vacancy. Beside a charged defect that was alone, with no free carriers, the shifts would be roughly 0.2 eV higher for each positive charge and lower for each negative one, which can be 100% of them, and that isn't added. The few drawn atoms leave the zero of the shifts with a hole unsure by about 0.04 eV, or 8% of a shift of 0.5 eV. In five defects' cells, a cutoff of 600 eV or four k-points moved r²SCAN's shifts by at most 0.01 eV, or 2% of their mean size. Between gases, such shifts were within about 5% of those of PySCF with all electrons, though each metal had only two or three gases. No larger cell was tried, and no second code has repeated a film. Against hydroxyls' measured O 1s shifts in eight crystalline hydroxides and oxyhydroxides, r²SCAN's were 14% (0.16 eV) off on average, mostly too small, which passes our bar of 25%. LAK's and HSE06's were 12% off. In amorphous InGaZnO₄, ZnGa₂O₄ and ZnAl₂O₄, seven separations of O 1s from a metal's line, less the same in that metal's own oxide, were 92% (0.23 eV) off in r²SCAN, which misses that bar, though the sources themselves scatter by 0.1 to 0.3 eV. The shifts of metal–metal bonds in GaSe and InSe had the right sign and were 33% too small, but are too few for a test. No shift at a vacancy or a hydride was checked."], "members": [{"member": "cell 1, site 129, O 117 (Zn3)", "r²SCAN": 1.94, "LAK": 2.08, "HSE06": 2.0}, {"member": "cell 1, site 131, O 130 (Zn3)", "note": "Its form leaves a lasting rearrangement of the film. Its form lies over another that a wider search found at its site.", "r²SCAN": 2.13, "LAK": 2.29, "HSE06": 2.21}, {"member": "cell 1, site 131, from a later search, O 130 (Zn2)", "note": "Its form leaves a lasting rearrangement of the film. Its form lies over another that a wider search found at its site.", "r²SCAN": 0.77, "LAK": 0.9, "HSE06": 0.79}, {"member": "cell 1, site 141, O 110 (InZn2)", "note": "Its form leaves a lasting rearrangement of the film.", "r²SCAN": 1.4, "LAK": 1.52, "HSE06": 1.44}, {"member": "cell 1, site 148, O 92 (Zn3)", "note": "Its form leaves a lasting rearrangement of the film. Its form lies over another that a wider search found at its site.", "r²SCAN": 1.3, "LAK": 1.44, "HSE06": 1.29}, {"member": "cell 1, site 148, from a later search, O 92 (Zn3)", "note": "Its form leaves a lasting rearrangement of the film.", "r²SCAN": 1.28, "LAK": 1.42, "HSE06": 1.27}, {"member": "cell 2, site 101, O 140 (Zn3)", "r²SCAN": 1.87, "LAK": 2.01, "HSE06": 1.91}, {"member": "cell 2, site 143, O 93 (Zn3)", "note": "Its form leaves a lasting rearrangement of the film.", "r²SCAN": 2.48, "LAK": 2.64, "HSE06": 2.57}, {"member": "cell 2, site 79, O 117 (Zn3)", "r²SCAN": 1.37, "LAK": 1.5, "HSE06": 1.4}, {"member": "cell 2, site 94, O 94 (Zn3)", "note": "Its form leaves a lasting rearrangement of the film. Its form lies over another that a wider search found at its site.", "r²SCAN": 1.7, "LAK": 1.85, "HSE06": 1.7}, {"member": "cell 3, site 128, O 100 (InZn2)", "note": "Its form leaves a lasting rearrangement of the film.", "r²SCAN": 1.63, "LAK": 1.77, "HSE06": 1.69}, {"member": "cell 3, site 145, O 108 (Zn3)", "note": "Its form lies over another that a wider search found at its site.", "r²SCAN": 1.65, "LAK": 1.81, "HSE06": 1.71}, {"member": "cell 3, site 78, O 129 (InZn2)", "note": "Its form lies over another that a wider search found at its site.", "r²SCAN": 1.88, "LAK": 2.08, "HSE06": 1.95}, {"member": "cell 3, site 88, O 126 (Zn3)", "note": "Its form leaves a lasting rearrangement of the film. Its form lies over another that a wider search found at its site.", "r²SCAN": 1.21, "LAK": 1.34, "HSE06": 1.26}, {"member": "cell 3, site 88, from a later search, O 126 (Zn3)", "r²SCAN": 1.35, "LAK": 1.5, "HSE06": 1.41}, {"member": "cell 4, site 113, O 129 (Zn3)", "r²SCAN": 1.01, "LAK": 1.12, "HSE06": 1.02}, {"member": "cell 4, site 115, O 114 (InZn2)", "note": "Its form leaves a lasting rearrangement of the film.", "r²SCAN": 1.79, "LAK": 1.95, "HSE06": 1.86}, {"member": "cell 4, site 76, O 78 (InZn2)", "r²SCAN": 1.29, "LAK": 1.44, "HSE06": 1.34}, {"member": "cell 4, site 79, O 110 (Zn3)", "r²SCAN": 1.68, "LAK": 1.81, "HSE06": 1.72}, {"member": "cell 5, site 104, O 135 (Zn3)", "r²SCAN": 1.32, "LAK": 1.45, "HSE06": 1.35}, {"member": "cell 5, site 147, O 147 (In2Zn)", "r²SCAN": 1.14, "LAK": 1.29, "HSE06": 1.18}, {"member": "cell 5, site 81, O 81 (Zn3)", "note": "Its form leaves a lasting rearrangement of the film. Its form lies over another that a wider search found at its site.", "r²SCAN": 0.89, "LAK": 1.01, "HSE06": 0.89}, {"member": "cell 5, site 98, O 125 (Zn3)", "r²SCAN": 1.19, "LAK": 1.31, "HSE06": 1.23}, {"member": "cell 6, site 103, O 83 (Zn3)", "note": "Its form leaves a lasting rearrangement of the film.", "r²SCAN": 1.53, "LAK": 1.67, "HSE06": 1.58}, {"member": "cell 6, site 120, O 87 (Zn3)", "r²SCAN": 1.44, "LAK": 1.6, "HSE06": 1.49}, {"member": "cell 6, site 72, O 138 (InZn2)", "r²SCAN": 1.15, "LAK": 1.31, "HSE06": 1.16}, {"member": "cell 6, site 99, O 131 (Zn3)", "r²SCAN": 1.64, "LAK": 1.8, "HSE06": 1.67}], "agreement": {"margin": 0.05, "all methods": {"on_each_member's_sign": {"agree": 27, "disagree": 0}, "on_each_pair's_order": {"agree": 316, "disagree": 0, "too_close_to_tell": 35}}, "LAK against r²SCAN": {"on_each_member's_sign": {"agree": 27, "disagree": 0}, "on_each_pair's_order": {"agree": 321, "disagree": 0, "too_close_to_tell": 30}, "mean_difference": 0.144, "mean_absolute_difference_as_percent_of_the_mean_size": 9.7, "mean_absolute_difference_in_changes_between_members_as_percent_of_their_mean_size": 4.7}, "HSE06 against r²SCAN": {"on_each_member's_sign": {"agree": 27, "disagree": 0}, "on_each_pair's_order": {"agree": 318, "disagree": 0, "too_close_to_tell": 33}, "mean_difference": 0.0393, "mean_absolute_difference_as_percent_of_the_mean_size": 2.7, "mean_absolute_difference_in_changes_between_members_as_percent_of_their_mean_size": 7.1}}}, {"quantity": "the O 1s shift of the most changed O within 4 Å at charge −1, with the hole, in eV", "methods_and_checks": ["Plane-wave PAW DFT in VASP 6.6.1, with the potentials In_d, Ga_d_GW, Zn, O and H, at 450 eV, in a periodic amorphous cell of about 72 metal atoms, made self-consistent at the one k-point (¼, ¼, ¼). Each run begins with a rough one in PBEsol, which in a charged cell gives a BRMIX warning, as it starts from neutral atoms. Every run is a single point at a structure that r²SCAN relaxed in our DFT code, in a cell that a learned potential had quenched. A defect's structure is a minimum from a search about one site. It needn't be the lowest there, nor its charge the stable one. The cell has one defect for about 100 O, and a uniform background cancels any charge. Its O are matched to the perfect film's by the least movement, which also names any vacant site, and a distance from the defect is from the nearest of that site and its H. r²SCAN and LAK are meta-GGAs, and HSE06 is a screened hybrid. A shift is a core electron's binding energy, as XPS sees it, less its element's mean in the perfect cell. An initial-state shift has no hole, and is that of the depth of r²SCAN's 1s level, for the metals too. A shift with the hole comes from the cost in total energy of taking an electron from one atom's O 1s, In 3d, Ga 2p or Zn 2p shell and out of the cell, while the valence electrons relax, without spin, and the atoms and the other core electrons are held. That cost less the 1s level's depth is set against its mean over eight O, or two atoms of that metal, drawn at random from the perfect cell, and the difference is added to the initial-state shift. A defect's cell is aligned with the perfect one on the levels of the half of the atoms that lie furthest from the defect. The atoms described are any hydroxyl's O, the nearest metal to any H on metal and, where electrons are trapped, the nearby metal or pair of metals whose spheres gain most s electrons in r²SCAN. Beside an H, those must also match the metals that hold the electrons in our DFT code. If that leaves no O or no metal, the most changed one is added, which is that within 4 Å whose 1s level the defect moves most, up or down. In, Ga and Zn count as bonded to O within 2.65, 2.35 and 2.5 Å, and to H within 2.45, 2.2 and 2.25, and H to O within 1.3. An initial-state shift can have the wrong sign beside a defect: in our first 450 or so defects, r²SCAN's hole added 0.4 to 1.0 eV at a hydroxyl, and took 0.3 to 1.0 eV from a metal with trapped electrons, 0.2 ± 0.1 from a hydride's metal and 0.1 ± 0.2 from an O beside a vacancy. Beside a charged defect that was alone, with no free carriers, the shifts would be roughly 0.2 eV higher for each positive charge and lower for each negative one, which can be 100% of them, and that isn't added. The few drawn atoms leave the zero of the shifts with a hole unsure by about 0.04 eV, or 8% of a shift of 0.5 eV. In five defects' cells, a cutoff of 600 eV or four k-points moved r²SCAN's shifts by at most 0.01 eV, or 2% of their mean size. Between gases, such shifts were within about 5% of those of PySCF with all electrons, though each metal had only two or three gases. No larger cell was tried, and no second code has repeated a film. Against hydroxyls' measured O 1s shifts in eight crystalline hydroxides and oxyhydroxides, r²SCAN's were 14% (0.16 eV) off on average, mostly too small, which passes our bar of 25%. LAK's and HSE06's were 12% off. In amorphous InGaZnO₄, ZnGa₂O₄ and ZnAl₂O₄, seven separations of O 1s from a metal's line, less the same in that metal's own oxide, were 92% (0.23 eV) off in r²SCAN, which misses that bar, though the sources themselves scatter by 0.1 to 0.3 eV. The shifts of metal–metal bonds in GaSe and InSe had the right sign and were 33% too small, but are too few for a test. No shift at a vacancy or a hydride was checked."], "members": [{"member": "cell 1, site 129, O 139 (In2Zn2)", "note": "Its form is of a sort that usually isn't the lowest at this charge.", "r²SCAN": 0.1, "LAK": 0.11, "HSE06": 0.13}, {"member": "cell 1, site 131, O 84 (InZn3)", "note": "Its form is of a sort that usually isn't the lowest at this charge.", "r²SCAN": 0.11, "LAK": 0.13, "HSE06": 0.13}, {"member": "cell 1, site 141, O 96 (InZn3)", "note": "Its form is of a sort that usually isn't the lowest at this charge.", "r²SCAN": -0.26, "LAK": -0.25, "HSE06": -0.26}, {"member": "cell 1, site 148, O 98 (Zn5)", "note": "Its form is of a sort that usually isn't the lowest at this charge.", "r²SCAN": -0.48, "LAK": -0.51, "HSE06": -0.5}, {"member": "cell 2, site 101, O 114 (In3Zn)", "note": "Its form lies over another that a wider search found at its site. Its form is of a sort that usually isn't the lowest at this charge.", "r²SCAN": 0.37, "LAK": 0.4, "HSE06": 0.41}, {"member": "cell 2, site 101, from a later search, O 72 (Zn4)", "note": "Its form is of a sort that usually isn't the lowest at this charge.", "r²SCAN": 0.3, "LAK": 0.31, "HSE06": 0.29}, {"member": "cell 2, site 143, O 116 (Zn4)", "note": "Its form is of a sort that usually isn't the lowest at this charge.", "r²SCAN": -0.23, "LAK": -0.27, "HSE06": -0.25}, {"member": "cell 2, site 79, O 109 (InZn2)", "note": "Its form is of a sort that usually isn't the lowest at this charge.", "r²SCAN": -0.41, "LAK": -0.41, "HSE06": -0.41}, {"member": "cell 2, site 94, O 85 (Zn3)", "note": "Its form is of a sort that usually isn't the lowest at this charge.", "r²SCAN": -0.38, "LAK": -0.36, "HSE06": -0.42}, {"member": "cell 3, site 128, O 86 (InZn3)", "note": "Its form is of a sort that usually isn't the lowest at this charge.", "r²SCAN": -0.22, "LAK": -0.22, "HSE06": -0.24}, {"member": "cell 3, site 145, O 120 (InZn4)", "note": "Its form leaves a lasting rearrangement of the film. Its form is of a sort that usually isn't the lowest at this charge.", "r²SCAN": -0.17, "LAK": -0.17, "HSE06": -0.17}, {"member": "cell 3, site 78, O 77 (Zn4)", "note": "Its form is of a sort that usually isn't the lowest at this charge.", "r²SCAN": 0.11, "LAK": 0.1, "HSE06": 0.1}, {"member": "cell 3, site 88, O 127 (Zn4)", "note": "Its form leaves a lasting rearrangement of the film. Its form is of a sort that usually isn't the lowest at this charge.", "r²SCAN": -0.46, "LAK": -0.47, "HSE06": -0.49}, {"member": "cell 4, site 113, O 131 (Zn4)", "note": "Its form is of a sort that usually isn't the lowest at this charge.", "r²SCAN": -0.64, "LAK": -0.65, "HSE06": -0.68}, {"member": "cell 4, site 115, O 111 (Zn4)", "note": "Its form is of a sort that usually isn't the lowest at this charge.", "r²SCAN": 0.12, "LAK": 0.11, "HSE06": 0.12}, {"member": "cell 4, site 76, O 78 (InZn2)", "note": "Its form is of a sort that usually isn't the lowest at this charge.", "r²SCAN": -0.97, "LAK": -0.97, "HSE06": -0.99}, {"member": "cell 4, site 79, O 148 (InZn3)", "note": "Its form leaves a lasting rearrangement of the film. Its form is of a sort that usually isn't the lowest at this charge.", "r²SCAN": 0.22, "LAK": 0.24, "HSE06": 0.22}, {"member": "cell 5, site 104, O 126 (InZn3)", "note": "Its form leaves a lasting rearrangement of the film. Its form is of a sort that usually isn't the lowest at this charge.", "r²SCAN": -0.45, "LAK": -0.47, "HSE06": -0.47}, {"member": "cell 5, site 147, O 91 (In2Zn2)", "note": "Its form leaves a lasting rearrangement of the film. Its form is of a sort that usually isn't the lowest at this charge.", "r²SCAN": 0.36, "LAK": 0.39, "HSE06": 0.4}, {"member": "cell 5, site 81, O 80 (InZn3)", "note": "Its form is of a sort that usually isn't the lowest at this charge.", "r²SCAN": 0.5, "LAK": 0.51, "HSE06": 0.54}, {"member": "cell 6, site 103, O 142 (InZn3)", "note": "Its form leaves a lasting rearrangement of the film. Its form is of a sort that usually isn't the lowest at this charge. Its form relaxes to another structure in HSE06.", "r²SCAN": -0.03, "LAK": -0.03, "HSE06": -0.03}, {"member": "cell 6, site 120, O 105 (InZn2)", "note": "Its form is of a sort that usually isn't the lowest at this charge.", "r²SCAN": -0.64, "LAK": -0.64, "HSE06": -0.67}, {"member": "cell 6, site 72, O 110 (InZn3)", "note": "Its form is of a sort that usually isn't the lowest at this charge.", "r²SCAN": -0.32, "LAK": -0.34, "HSE06": -0.35}, {"member": "cell 6, site 99, O 130 (Zn4)", "note": "Its form is of a sort that usually isn't the lowest at this charge.", "r²SCAN": -0.28, "LAK": -0.32, "HSE06": -0.31}], "agreement": {"margin": 0.05, "all methods": {"on_each_member's_sign": {"agree": 23, "disagree": 0, "too_close_to_tell": 1}, "on_each_pair's_order": {"agree": 252, "disagree": 0, "too_close_to_tell": 24}}, "LAK against r²SCAN": {"on_each_member's_sign": {"agree": 23, "disagree": 0, "too_close_to_tell": 1}, "on_each_pair's_order": {"agree": 253, "disagree": 0, "too_close_to_tell": 23}, "mean_difference": -0.00125, "mean_absolute_difference_as_percent_of_the_mean_size": 4.3, "mean_absolute_difference_in_changes_between_members_as_percent_of_their_mean_size": 5.1}, "HSE06 against r²SCAN": {"on_each_member's_sign": {"agree": 23, "disagree": 0, "too_close_to_tell": 1}, "on_each_pair's_order": {"agree": 254, "disagree": 0, "too_close_to_tell": 22}, "mean_difference": -0.00625, "mean_absolute_difference_as_percent_of_the_mean_size": 6.0, "mean_absolute_difference_in_changes_between_members_as_percent_of_their_mean_size": 6.5}}}, {"quantity": "the O 1s shift of a hydroxyl's O at charge −1 (with two electrons trapped on metals), with the hole, in eV", "methods_and_checks": ["Plane-wave PAW DFT in VASP 6.6.1, with the potentials In_d, Ga_d_GW, Zn, O and H, at 450 eV, in a periodic amorphous cell of about 72 metal atoms, made self-consistent at the one k-point (¼, ¼, ¼). Each run begins with a rough one in PBEsol, which in a charged cell gives a BRMIX warning, as it starts from neutral atoms. Every run is a single point at a structure that r²SCAN relaxed in our DFT code, in a cell that a learned potential had quenched. A defect's structure is a minimum from a search about one site. It needn't be the lowest there, nor its charge the stable one. The cell has one defect for about 100 O, and a uniform background cancels any charge. Its O are matched to the perfect film's by the least movement, which also names any vacant site, and a distance from the defect is from the nearest of that site and its H. r²SCAN and LAK are meta-GGAs, and HSE06 is a screened hybrid. A shift is a core electron's binding energy, as XPS sees it, less its element's mean in the perfect cell. An initial-state shift has no hole, and is that of the depth of r²SCAN's 1s level, for the metals too. A shift with the hole comes from the cost in total energy of taking an electron from one atom's O 1s, In 3d, Ga 2p or Zn 2p shell and out of the cell, while the valence electrons relax, without spin, and the atoms and the other core electrons are held. That cost less the 1s level's depth is set against its mean over eight O, or two atoms of that metal, drawn at random from the perfect cell, and the difference is added to the initial-state shift. A defect's cell is aligned with the perfect one on the levels of the half of the atoms that lie furthest from the defect. The atoms described are any hydroxyl's O, the nearest metal to any H on metal and, where electrons are trapped, the nearby metal or pair of metals whose spheres gain most s electrons in r²SCAN. Beside an H, those must also match the metals that hold the electrons in our DFT code. If that leaves no O or no metal, the most changed one is added, which is that within 4 Å whose 1s level the defect moves most, up or down. In, Ga and Zn count as bonded to O within 2.65, 2.35 and 2.5 Å, and to H within 2.45, 2.2 and 2.25, and H to O within 1.3. An initial-state shift can have the wrong sign beside a defect: in our first 450 or so defects, r²SCAN's hole added 0.4 to 1.0 eV at a hydroxyl, and took 0.3 to 1.0 eV from a metal with trapped electrons, 0.2 ± 0.1 from a hydride's metal and 0.1 ± 0.2 from an O beside a vacancy. Beside a charged defect that was alone, with no free carriers, the shifts would be roughly 0.2 eV higher for each positive charge and lower for each negative one, which can be 100% of them, and that isn't added. The few drawn atoms leave the zero of the shifts with a hole unsure by about 0.04 eV, or 8% of a shift of 0.5 eV. In five defects' cells, a cutoff of 600 eV or four k-points moved r²SCAN's shifts by at most 0.01 eV, or 2% of their mean size. Between gases, such shifts were within about 5% of those of PySCF with all electrons, though each metal had only two or three gases. No larger cell was tried, and no second code has repeated a film. Against hydroxyls' measured O 1s shifts in eight crystalline hydroxides and oxyhydroxides, r²SCAN's were 14% (0.16 eV) off on average, mostly too small, which passes our bar of 25%. LAK's and HSE06's were 12% off. In amorphous InGaZnO₄, ZnGa₂O₄ and ZnAl₂O₄, seven separations of O 1s from a metal's line, less the same in that metal's own oxide, were 92% (0.23 eV) off in r²SCAN, which misses that bar, though the sources themselves scatter by 0.1 to 0.3 eV. The shifts of metal–metal bonds in GaSe and InSe had the right sign and were 33% too small, but are too few for a test. No shift at a vacancy or a hydride was checked."], "members": [{"member": "cell 1, site 129, O 79 (Zn3)", "note": "Its form is of a sort that in HSE06 is almost never as stable as charge +1, except in Ga-rich films with no In.", "r²SCAN": 1.47, "LAK": 1.55, "HSE06": 1.49}, {"member": "cell 1, site 131, O 133 (Zn2)", "note": "Its form is shallow in r²SCAN, and may ionise in a larger cell. Its form leaves a lasting rearrangement of the film. Its form is of a sort that in HSE06 is almost never as stable as charge +1, except in Ga-rich films with no In.", "r²SCAN": 1.33, "LAK": 1.47, "HSE06": 1.34}, {"member": "cell 1, site 141, O 133 (InZn)", "note": "Its form is shallow in r²SCAN, and may ionise in a larger cell. Its form is of a sort that in HSE06 is almost never as stable as charge +1, except in Ga-rich films with no In.", "r²SCAN": 0.1, "LAK": 0.23, "HSE06": 0.09}, {"member": "cell 1, site 148, O 90 (Zn3)", "note": "Its form leaves a lasting rearrangement of the film. Its form lies over another that a wider search found at its site. Its form is of a sort that in HSE06 is almost never as stable as charge +1, except in Ga-rich films with no In.", "r²SCAN": 0.91, "LAK": 1.0, "HSE06": 0.89}, {"member": "cell 2, site 101, O 122 (InZn2)", "note": "Its form is shallow in r²SCAN, and may ionise in a larger cell. Its form lies over another that a wider search found at its site. Its form is of a sort that in HSE06 is almost never as stable as charge +1, except in Ga-rich films with no In.", "r²SCAN": 1.3, "LAK": 1.41, "HSE06": 1.28}, {"member": "cell 2, site 143, O 123 (InZn2)", "note": "Its form is shallow in r²SCAN, and may ionise in a larger cell. Its form leaves a lasting rearrangement of the film. Its form is of a sort that in HSE06 is almost never as stable as charge +1, except in Ga-rich films with no In.", "r²SCAN": 1.21, "LAK": 1.33, "HSE06": 1.21}, {"member": "cell 2, site 79, O 136 (InZn2)", "note": "Its form is shallow in r²SCAN, and may ionise in a larger cell. Its form is of a sort that in HSE06 is almost never as stable as charge +1, except in Ga-rich films with no In.", "r²SCAN": 1.09, "LAK": 1.21, "HSE06": 1.05}, {"member": "cell 2, site 94, O 102 (Zn3)", "note": "Its form is shallow in r²SCAN, and may ionise in a larger cell. Its form is of a sort that in HSE06 is almost never as stable as charge +1, except in Ga-rich films with no In.", "r²SCAN": 0.65, "LAK": 0.72, "HSE06": 0.58}, {"member": "cell 3, site 128, O 128 (InZn2)", "note": "Its form is shallow in r²SCAN, and may ionise in a larger cell. Its form leaves a lasting rearrangement of the film. Its form lies over another that a wider search found at its site. Its form is of a sort that in HSE06 is almost never as stable as charge +1, except in Ga-rich films with no In.", "r²SCAN": 1.4, "LAK": 1.54, "HSE06": 1.43}, {"member": "cell 3, site 145, O 84 (Zn3)", "note": "Its form is shallow in r²SCAN, and may ionise in a larger cell. Its form leaves a lasting rearrangement of the film. Its form is of a sort that in HSE06 is almost never as stable as charge +1, except in Ga-rich films with no In.", "r²SCAN": 1.8, "LAK": 1.97, "HSE06": 1.84}, {"member": "cell 3, site 78, O 132 (Zn3)", "note": "Its form leaves a lasting rearrangement of the film. Its form lies over another that a wider search found at its site. Its form is of a sort that in HSE06 is almost never as stable as charge +1, except in Ga-rich films with no In.", "r²SCAN": 1.0, "LAK": 1.11, "HSE06": 0.98}, {"member": "cell 3, site 88, O 88 (Zn3)", "note": "Its form is shallow in r²SCAN, and may ionise in a larger cell. Its form lies over another that a wider search found at its site. Its form is of a sort that in HSE06 is almost never as stable as charge +1, except in Ga-rich films with no In.", "r²SCAN": 0.38, "LAK": 0.47, "HSE06": 0.36}, {"member": "cell 4, site 113, O 112 (Zn3)", "note": "Its form leaves a lasting rearrangement of the film. Its form is of a sort that in HSE06 is almost never as stable as charge +1, except in Ga-rich films with no In.", "r²SCAN": 1.41, "LAK": 1.54, "HSE06": 1.43}, {"member": "cell 4, site 115, O 135 (Zn2)", "note": "Its form is shallow in r²SCAN, and may ionise in a larger cell. Its form is of a sort that in HSE06 is almost never as stable as charge +1, except in Ga-rich films with no In.", "r²SCAN": 0.34, "LAK": 0.45, "HSE06": 0.32}, {"member": "cell 4, site 76, O 89 (InZn2)", "note": "Its form is shallow in r²SCAN, and may ionise in a larger cell. Its form is of a sort that in HSE06 is almost never as stable as charge +1, except in Ga-rich films with no In.", "r²SCAN": 1.41, "LAK": 1.57, "HSE06": 1.44}, {"member": "cell 4, site 79, O 79 (Zn3)", "note": "Its form is shallow in r²SCAN, and may ionise in a larger cell. Its form leaves a lasting rearrangement of the film. Its form is of a sort that in HSE06 is almost never as stable as charge +1, except in Ga-rich films with no In.", "r²SCAN": 1.41, "LAK": 1.58, "HSE06": 1.41}, {"member": "cell 5, site 104, O 90 (Zn3)", "note": "Its form is shallow in r²SCAN, and may ionise in a larger cell. Its form is of a sort that in HSE06 is almost never as stable as charge +1, except in Ga-rich films with no In.", "r²SCAN": 1.73, "LAK": 1.88, "HSE06": 1.78}, {"member": "cell 5, site 147, O 85 (InZn2)", "note": "Its form is of a sort that in HSE06 is almost never as stable as charge +1, except in Ga-rich films with no In.", "r²SCAN": 1.89, "LAK": 2.06, "HSE06": 1.94}, {"member": "cell 5, site 81, O 121 (Zn3)", "note": "Its form is shallow in r²SCAN, and may ionise in a larger cell. Its form is of a sort that in HSE06 is almost never as stable as charge +1, except in Ga-rich films with no In.", "r²SCAN": 1.01, "LAK": 1.06, "HSE06": 1.0}, {"member": "cell 5, site 98, O 120 (In2Zn)", "note": "Its form is shallow in r²SCAN, and may ionise in a larger cell. Its form leaves a lasting rearrangement of the film. Its form is of a sort that in HSE06 is almost never as stable as charge +1, except in Ga-rich films with no In.", "r²SCAN": 1.37, "LAK": 1.5, "HSE06": 1.34}, {"member": "cell 6, site 103, O 103 (Zn3)", "note": "Its form is shallow in r²SCAN, and may ionise in a larger cell. Its form leaves a lasting rearrangement of the film. Its form is of a sort that in HSE06 is almost never as stable as charge +1, except in Ga-rich films with no In.", "r²SCAN": 1.4, "LAK": 1.53, "HSE06": 1.4}, {"member": "cell 6, site 120, O 101 (InZn2)", "note": "Its form is shallow in r²SCAN, and may ionise in a larger cell. Its form leaves a lasting rearrangement of the film. Its form is of a sort that in HSE06 is almost never as stable as charge +1, except in Ga-rich films with no In.", "r²SCAN": 0.69, "LAK": 0.81, "HSE06": 0.64}, {"member": "cell 6, site 72, O 138 (InZn2)", "note": "Its form is shallow in r²SCAN, and may ionise in a larger cell. Its form is of a sort that in HSE06 is almost never as stable as charge +1, except in Ga-rich films with no In.", "r²SCAN": 1.01, "LAK": 1.15, "HSE06": 1.01}, {"member": "cell 6, site 99, O 130 (Zn2)", "note": "Its form is shallow in r²SCAN, and may ionise in a larger cell. Its form is of a sort that in HSE06 is almost never as stable as charge +1, except in Ga-rich films with no In.", "r²SCAN": 0.29, "LAK": 0.39, "HSE06": 0.23}], "agreement": {"margin": 0.05, "all methods": {"on_each_member's_sign": {"agree": 24, "disagree": 0}, "on_each_pair's_order": {"agree": 245, "disagree": 0, "too_close_to_tell": 31}}, "LAK against r²SCAN": {"on_each_member's_sign": {"agree": 24, "disagree": 0}, "on_each_pair's_order": {"agree": 247, "disagree": 0, "too_close_to_tell": 29}, "mean_difference": 0.122, "mean_absolute_difference_as_percent_of_the_mean_size": 11.0, "mean_absolute_difference_in_changes_between_members_as_percent_of_their_mean_size": 6.5}, "HSE06 against r²SCAN": {"on_each_member's_sign": {"agree": 24, "disagree": 0}, "on_each_pair's_order": {"agree": 250, "disagree": 0, "too_close_to_tell": 26}, "mean_difference": -0.005, "mean_absolute_difference_as_percent_of_the_mean_size": 2.3, "mean_absolute_difference_in_changes_between_members_as_percent_of_their_mean_size": 6.8}}}, {"quantity": "the Zn 2p shift of the most changed metal within 4 Å at charge +1, with the hole, in eV", "methods_and_checks": ["Plane-wave PAW DFT in VASP 6.6.1, with the potentials In_d, Ga_d_GW, Zn, O and H, at 450 eV, in a periodic amorphous cell of about 72 metal atoms, made self-consistent at the one k-point (¼, ¼, ¼). Each run begins with a rough one in PBEsol, which in a charged cell gives a BRMIX warning, as it starts from neutral atoms. Every run is a single point at a structure that r²SCAN relaxed in our DFT code, in a cell that a learned potential had quenched. A defect's structure is a minimum from a search about one site. It needn't be the lowest there, nor its charge the stable one. The cell has one defect for about 100 O, and a uniform background cancels any charge. Its O are matched to the perfect film's by the least movement, which also names any vacant site, and a distance from the defect is from the nearest of that site and its H. r²SCAN and LAK are meta-GGAs, and HSE06 is a screened hybrid. A shift is a core electron's binding energy, as XPS sees it, less its element's mean in the perfect cell. An initial-state shift has no hole, and is that of the depth of r²SCAN's 1s level, for the metals too. A shift with the hole comes from the cost in total energy of taking an electron from one atom's O 1s, In 3d, Ga 2p or Zn 2p shell and out of the cell, while the valence electrons relax, without spin, and the atoms and the other core electrons are held. That cost less the 1s level's depth is set against its mean over eight O, or two atoms of that metal, drawn at random from the perfect cell, and the difference is added to the initial-state shift. A defect's cell is aligned with the perfect one on the levels of the half of the atoms that lie furthest from the defect. The atoms described are any hydroxyl's O, the nearest metal to any H on metal and, where electrons are trapped, the nearby metal or pair of metals whose spheres gain most s electrons in r²SCAN. Beside an H, those must also match the metals that hold the electrons in our DFT code. If that leaves no O or no metal, the most changed one is added, which is that within 4 Å whose 1s level the defect moves most, up or down. In, Ga and Zn count as bonded to O within 2.65, 2.35 and 2.5 Å, and to H within 2.45, 2.2 and 2.25, and H to O within 1.3. An initial-state shift can have the wrong sign beside a defect: in our first 450 or so defects, r²SCAN's hole added 0.4 to 1.0 eV at a hydroxyl, and took 0.3 to 1.0 eV from a metal with trapped electrons, 0.2 ± 0.1 from a hydride's metal and 0.1 ± 0.2 from an O beside a vacancy. Beside a charged defect that was alone, with no free carriers, the shifts would be roughly 0.2 eV higher for each positive charge and lower for each negative one, which can be 100% of them, and that isn't added. The few drawn atoms leave the zero of the shifts with a hole unsure by about 0.04 eV, or 8% of a shift of 0.5 eV. In five defects' cells, a cutoff of 600 eV or four k-points moved r²SCAN's shifts by at most 0.01 eV, or 2% of their mean size. Between gases, such shifts were within about 5% of those of PySCF with all electrons, though each metal had only two or three gases. No larger cell was tried, and no second code has repeated a film. Against hydroxyls' measured O 1s shifts in eight crystalline hydroxides and oxyhydroxides, r²SCAN's were 14% (0.16 eV) off on average, mostly too small, which passes our bar of 25%. LAK's and HSE06's were 12% off. In amorphous InGaZnO₄, ZnGa₂O₄ and ZnAl₂O₄, seven separations of O 1s from a metal's line, less the same in that metal's own oxide, were 92% (0.23 eV) off in r²SCAN, which misses that bar, though the sources themselves scatter by 0.1 to 0.3 eV. The shifts of metal–metal bonds in GaSe and InSe had the right sign and were 33% too small, but are too few for a test. No shift at a vacancy or a hydride was checked."], "members": [{"member": "cell 1, site 129, Zn 39 (4 O)", "r²SCAN": -0.07, "LAK": -0.08, "HSE06": -0.05}, {"member": "cell 1, site 131, Zn 37 (4 O)", "note": "Its form leaves a lasting rearrangement of the film. Its form lies over another that a wider search found at its site.", "r²SCAN": 0.09, "LAK": 0.13, "HSE06": 0.09}, {"member": "cell 1, site 131, from a later search, Zn 15 (4 O)", "note": "Its form leaves a lasting rearrangement of the film. Its form lies over another that a wider search found at its site.", "r²SCAN": 0.05, "LAK": 0.06, "HSE06": 0.08}, {"member": "cell 1, site 148, Zn 62 (4 O)", "note": "Its form leaves a lasting rearrangement of the film. Its form lies over another that a wider search found at its site.", "r²SCAN": -0.09, "LAK": -0.1, "HSE06": -0.1}, {"member": "cell 1, site 148, from a later search, Zn 62 (4 O)", "note": "Its form leaves a lasting rearrangement of the film.", "r²SCAN": -0.08, "LAK": -0.09, "HSE06": -0.09}, {"member": "cell 2, site 101, Zn 41 (4 O)", "r²SCAN": 0.2, "LAK": 0.17, "HSE06": 0.22}, {"member": "cell 2, site 143, Zn 12 (4 O)", "note": "Its form leaves a lasting rearrangement of the film.", "r²SCAN": 0.31, "LAK": 0.3, "HSE06": 0.36}, {"member": "cell 2, site 79, Zn 56 (4 O)", "r²SCAN": 0.05, "LAK": 0.02, "HSE06": 0.04}, {"member": "cell 2, site 94, Zn 38 (3 O)", "note": "Its form leaves a lasting rearrangement of the film. Its form lies over another that a wider search found at its site.", "r²SCAN": 0.55, "LAK": 0.57, "HSE06": 0.58}, {"member": "cell 3, site 128, Zn 14 (4 O)", "note": "Its form leaves a lasting rearrangement of the film.", "r²SCAN": -0.37, "LAK": -0.37, "HSE06": -0.38}, {"member": "cell 3, site 145, Zn 53 (3 O)", "note": "Its form lies over another that a wider search found at its site.", "r²SCAN": 0.85, "LAK": 0.87, "HSE06": 0.92}, {"member": "cell 3, site 88, Zn 42 (4 O)", "note": "Its form leaves a lasting rearrangement of the film. Its form lies over another that a wider search found at its site.", "r²SCAN": 0.28, "LAK": 0.3, "HSE06": 0.32}, {"member": "cell 3, site 88, from a later search, Zn 55 (4 O)", "r²SCAN": 0.47, "LAK": 0.52, "HSE06": 0.52}, {"member": "cell 4, site 113, Zn 70 (4 O)", "r²SCAN": -0.23, "LAK": -0.25, "HSE06": -0.23}, {"member": "cell 4, site 115, Zn 56 (4 O)", "note": "Its form leaves a lasting rearrangement of the film.", "r²SCAN": 0.03, "LAK": 0.03, "HSE06": 0.04}, {"member": "cell 4, site 76, Zn 55 (4 O)", "r²SCAN": -0.09, "LAK": -0.08, "HSE06": -0.08}, {"member": "cell 4, site 79, Zn 42 (5 O)", "r²SCAN": 0.04, "LAK": 0.02, "HSE06": 0.02}, {"member": "cell 5, site 104, Zn 30 (4 O)", "r²SCAN": 0.42, "LAK": 0.46, "HSE06": 0.43}, {"member": "cell 5, site 147, Zn 70 (4 O)", "r²SCAN": 0.29, "LAK": 0.31, "HSE06": 0.27}, {"member": "cell 5, site 81, Zn 63 (3 O)", "note": "Its form leaves a lasting rearrangement of the film. Its form lies over another that a wider search found at its site.", "r²SCAN": 0.41, "LAK": 0.39, "HSE06": 0.42}, {"member": "cell 5, site 98, Zn 40 (4 O)", "r²SCAN": 0.78, "LAK": 0.84, "HSE06": 0.83}, {"member": "cell 6, site 103, Zn 23 (4 O)", "note": "Its form leaves a lasting rearrangement of the film.", "r²SCAN": 0.37, "LAK": 0.36, "HSE06": 0.41}, {"member": "cell 6, site 120, Zn 41 (4 O)", "r²SCAN": 0.11, "LAK": 0.15, "HSE06": 0.11}, {"member": "cell 6, site 72, Zn 70 (4 O)", "r²SCAN": 0.35, "LAK": 0.37, "HSE06": 0.38}, {"member": "cell 6, site 99, Zn 36 (4 O)", "r²SCAN": -0.13, "LAK": -0.13, "HSE06": -0.11}], "agreement": {"margin": 0.05, "all methods": {"on_each_member's_sign": {"agree": 20, "disagree": 0, "too_close_to_tell": 5}, "on_each_pair's_order": {"agree": 260, "disagree": 0, "too_close_to_tell": 40}}, "LAK against r²SCAN": {"on_each_member's_sign": {"agree": 21, "disagree": 0, "too_close_to_tell": 4}, "on_each_pair's_order": {"agree": 265, "disagree": 0, "too_close_to_tell": 35}, "mean_difference": 0.0072, "mean_absolute_difference_as_percent_of_the_mean_size": 7.7, "mean_absolute_difference_in_changes_between_members_as_percent_of_their_mean_size": 8.4}, "HSE06 against r²SCAN": {"on_each_member's_sign": {"agree": 20, "disagree": 0, "too_close_to_tell": 5}, "on_each_pair's_order": {"agree": 266, "disagree": 0, "too_close_to_tell": 34}, "mean_difference": 0.0164, "mean_absolute_difference_as_percent_of_the_mean_size": 8.5, "mean_absolute_difference_in_changes_between_members_as_percent_of_their_mean_size": 8.2}}}, {"quantity": "the Zn 2p shift of a metal with a share of the trapped electrons at charge −1 (with two electrons trapped on metals), with the hole, in eV", "methods_and_checks": ["Plane-wave PAW DFT in VASP 6.6.1, with the potentials In_d, Ga_d_GW, Zn, O and H, at 450 eV, in a periodic amorphous cell of about 72 metal atoms, made self-consistent at the one k-point (¼, ¼, ¼). Each run begins with a rough one in PBEsol, which in a charged cell gives a BRMIX warning, as it starts from neutral atoms. Every run is a single point at a structure that r²SCAN relaxed in our DFT code, in a cell that a learned potential had quenched. A defect's structure is a minimum from a search about one site. It needn't be the lowest there, nor its charge the stable one. The cell has one defect for about 100 O, and a uniform background cancels any charge. Its O are matched to the perfect film's by the least movement, which also names any vacant site, and a distance from the defect is from the nearest of that site and its H. r²SCAN and LAK are meta-GGAs, and HSE06 is a screened hybrid. A shift is a core electron's binding energy, as XPS sees it, less its element's mean in the perfect cell. An initial-state shift has no hole, and is that of the depth of r²SCAN's 1s level, for the metals too. A shift with the hole comes from the cost in total energy of taking an electron from one atom's O 1s, In 3d, Ga 2p or Zn 2p shell and out of the cell, while the valence electrons relax, without spin, and the atoms and the other core electrons are held. That cost less the 1s level's depth is set against its mean over eight O, or two atoms of that metal, drawn at random from the perfect cell, and the difference is added to the initial-state shift. A defect's cell is aligned with the perfect one on the levels of the half of the atoms that lie furthest from the defect. The atoms described are any hydroxyl's O, the nearest metal to any H on metal and, where electrons are trapped, the nearby metal or pair of metals whose spheres gain most s electrons in r²SCAN. Beside an H, those must also match the metals that hold the electrons in our DFT code. If that leaves no O or no metal, the most changed one is added, which is that within 4 Å whose 1s level the defect moves most, up or down. In, Ga and Zn count as bonded to O within 2.65, 2.35 and 2.5 Å, and to H within 2.45, 2.2 and 2.25, and H to O within 1.3. An initial-state shift can have the wrong sign beside a defect: in our first 450 or so defects, r²SCAN's hole added 0.4 to 1.0 eV at a hydroxyl, and took 0.3 to 1.0 eV from a metal with trapped electrons, 0.2 ± 0.1 from a hydride's metal and 0.1 ± 0.2 from an O beside a vacancy. Beside a charged defect that was alone, with no free carriers, the shifts would be roughly 0.2 eV higher for each positive charge and lower for each negative one, which can be 100% of them, and that isn't added. The few drawn atoms leave the zero of the shifts with a hole unsure by about 0.04 eV, or 8% of a shift of 0.5 eV. In five defects' cells, a cutoff of 600 eV or four k-points moved r²SCAN's shifts by at most 0.01 eV, or 2% of their mean size. Between gases, such shifts were within about 5% of those of PySCF with all electrons, though each metal had only two or three gases. No larger cell was tried, and no second code has repeated a film. Against hydroxyls' measured O 1s shifts in eight crystalline hydroxides and oxyhydroxides, r²SCAN's were 14% (0.16 eV) off on average, mostly too small, which passes our bar of 25%. LAK's and HSE06's were 12% off. In amorphous InGaZnO₄, ZnGa₂O₄ and ZnAl₂O₄, seven separations of O 1s from a metal's line, less the same in that metal's own oxide, were 92% (0.23 eV) off in r²SCAN, which misses that bar, though the sources themselves scatter by 0.1 to 0.3 eV. The shifts of metal–metal bonds in GaSe and InSe had the right sign and were 33% too small, but are too few for a test. No shift at a vacancy or a hydride was checked."], "members": [{"member": "cell 1, site 129, Zn 43 (3 O)", "note": "Its form is of a sort that in HSE06 is almost never as stable as charge +1, except in Ga-rich films with no In.", "r²SCAN": 0.52, "LAK": 0.52, "HSE06": 0.5}, {"member": "cell 1, site 131, Zn 38 (3 O)", "note": "Its form is shallow in r²SCAN, and may ionise in a larger cell. Its form leaves a lasting rearrangement of the film. Its form is of a sort that in HSE06 is almost never as stable as charge +1, except in Ga-rich films with no In.", "r²SCAN": -0.03, "LAK": -0.09, "HSE06": -0.05}, {"member": "cell 1, site 141, Zn 26 (3 O)", "note": "Its form is shallow in r²SCAN, and may ionise in a larger cell. Its form is of a sort that in HSE06 is almost never as stable as charge +1, except in Ga-rich films with no In.", "r²SCAN": -0.25, "LAK": -0.3, "HSE06": -0.33}, {"member": "cell 1, site 141, Zn 52 (3 O)", "note": "Its form is shallow in r²SCAN, and may ionise in a larger cell. Its form is of a sort that in HSE06 is almost never as stable as charge +1, except in Ga-rich films with no In.", "r²SCAN": -0.17, "LAK": -0.22, "HSE06": -0.27}, {"member": "cell 1, site 148, Zn 62 (3 O)", "note": "Its form leaves a lasting rearrangement of the film. Its form lies over another that a wider search found at its site. Its form is of a sort that in HSE06 is almost never as stable as charge +1, except in Ga-rich films with no In.", "r²SCAN": 0.28, "LAK": 0.24, "HSE06": 0.27}, {"member": "cell 2, site 101, Zn 41 (3 O)", "note": "Its form is shallow in r²SCAN, and may ionise in a larger cell. Its form lies over another that a wider search found at its site. Its form is of a sort that in HSE06 is almost never as stable as charge +1, except in Ga-rich films with no In.", "r²SCAN": -0.09, "LAK": -0.2, "HSE06": -0.12}, {"member": "cell 2, site 101, Zn 60 (3 O)", "note": "Its form is shallow in r²SCAN, and may ionise in a larger cell. Its form lies over another that a wider search found at its site. Its form is of a sort that in HSE06 is almost never as stable as charge +1, except in Ga-rich films with no In.", "r²SCAN": -0.18, "LAK": -0.3, "HSE06": -0.22}, {"member": "cell 2, site 143, Zn 29 (3 O)", "note": "Its form is shallow in r²SCAN, and may ionise in a larger cell. Its form leaves a lasting rearrangement of the film. Its form is of a sort that in HSE06 is almost never as stable as charge +1, except in Ga-rich films with no In.", "r²SCAN": -0.41, "LAK": -0.59, "HSE06": -0.62}, {"member": "cell 2, site 79, Zn 34 (3 O)", "note": "Its form is shallow in r²SCAN, and may ionise in a larger cell. Its form is of a sort that in HSE06 is almost never as stable as charge +1, except in Ga-rich films with no In.", "r²SCAN": -0.11, "LAK": -0.23, "HSE06": -0.16}, {"member": "cell 2, site 94, Zn 39 (3 O)", "note": "Its form is shallow in r²SCAN, and may ionise in a larger cell. Its form is of a sort that in HSE06 is almost never as stable as charge +1, except in Ga-rich films with no In.", "r²SCAN": -0.22, "LAK": -0.33, "HSE06": -0.31}, {"member": "cell 3, site 128, Zn 44 (3 O)", "note": "Its form is shallow in r²SCAN, and may ionise in a larger cell. Its form leaves a lasting rearrangement of the film. Its form lies over another that a wider search found at its site. Its form is of a sort that in HSE06 is almost never as stable as charge +1, except in Ga-rich films with no In.", "r²SCAN": -0.13, "LAK": -0.21, "HSE06": -0.2}, {"member": "cell 3, site 145, Zn 53 (3 O)", "note": "Its form is shallow in r²SCAN, and may ionise in a larger cell. Its form leaves a lasting rearrangement of the film. Its form is of a sort that in HSE06 is almost never as stable as charge +1, except in Ga-rich films with no In.", "r²SCAN": -0.21, "LAK": -0.28, "HSE06": -0.28}, {"member": "cell 3, site 145, Zn 66 (3 O)", "note": "Its form is shallow in r²SCAN, and may ionise in a larger cell. Its form leaves a lasting rearrangement of the film. Its form is of a sort that in HSE06 is almost never as stable as charge +1, except in Ga-rich films with no In.", "r²SCAN": -0.01, "LAK": -0.09, "HSE06": -0.1}, {"member": "cell 3, site 88, Zn 13 (2 O)", "note": "Its form is shallow in r²SCAN, and may ionise in a larger cell. Its form lies over another that a wider search found at its site. Its form is of a sort that in HSE06 is almost never as stable as charge +1, except in Ga-rich films with no In.", "r²SCAN": 0.23, "LAK": 0.21, "HSE06": 0.19}, {"member": "cell 3, site 88, Zn 63 (3 O)", "note": "Its form is shallow in r²SCAN, and may ionise in a larger cell. Its form lies over another that a wider search found at its site. Its form is of a sort that in HSE06 is almost never as stable as charge +1, except in Ga-rich films with no In.", "r²SCAN": -0.02, "LAK": -0.05, "HSE06": -0.1}, {"member": "cell 4, site 113, Zn 35 (2 O)", "note": "Its form leaves a lasting rearrangement of the film. Its form is of a sort that in HSE06 is almost never as stable as charge +1, except in Ga-rich films with no In.", "r²SCAN": 0.73, "LAK": 0.7, "HSE06": 0.73}, {"member": "cell 4, site 115, Zn 57 (3 O)", "note": "Its form is shallow in r²SCAN, and may ionise in a larger cell. Its form is of a sort that in HSE06 is almost never as stable as charge +1, except in Ga-rich films with no In.", "r²SCAN": -0.31, "LAK": -0.42, "HSE06": -0.42}, {"member": "cell 4, site 76, Zn 63 (3 O)", "note": "Its form is shallow in r²SCAN, and may ionise in a larger cell. Its form is of a sort that in HSE06 is almost never as stable as charge +1, except in Ga-rich films with no In.", "r²SCAN": 0.11, "LAK": 0.04, "HSE06": 0.07}, {"member": "cell 4, site 79, Zn 58 (3 O)", "note": "Its form is shallow in r²SCAN, and may ionise in a larger cell. Its form leaves a lasting rearrangement of the film. Its form is of a sort that in HSE06 is almost never as stable as charge +1, except in Ga-rich films with no In.", "r²SCAN": -0.03, "LAK": -0.1, "HSE06": -0.11}, {"member": "cell 5, site 104, Zn 60 (3 O)", "note": "Its form is shallow in r²SCAN, and may ionise in a larger cell. Its form is of a sort that in HSE06 is almost never as stable as charge +1, except in Ga-rich films with no In.", "r²SCAN": -0.28, "LAK": -0.4, "HSE06": -0.4}, {"member": "cell 5, site 147, Zn 26 (2 O)", "note": "Its form is of a sort that in HSE06 is almost never as stable as charge +1, except in Ga-rich films with no In.", "r²SCAN": 0.66, "LAK": 0.63, "HSE06": 0.64}, {"member": "cell 5, site 147, Zn 53 (3 O)", "note": "Its form is of a sort that in HSE06 is almost never as stable as charge +1, except in Ga-rich films with no In.", "r²SCAN": -0.05, "LAK": -0.13, "HSE06": -0.12}, {"member": "cell 5, site 81, Zn 26 (2 O)", "note": "Its form is shallow in r²SCAN, and may ionise in a larger cell. Its form is of a sort that in HSE06 is almost never as stable as charge +1, except in Ga-rich films with no In.", "r²SCAN": 0.48, "LAK": 0.44, "HSE06": 0.4}, {"member": "cell 5, site 81, Zn 53 (3 O)", "note": "Its form is shallow in r²SCAN, and may ionise in a larger cell. Its form is of a sort that in HSE06 is almost never as stable as charge +1, except in Ga-rich films with no In.", "r²SCAN": -0.22, "LAK": -0.3, "HSE06": -0.3}, {"member": "cell 5, site 98, Zn 26 (2 O)", "note": "Its form is shallow in r²SCAN, and may ionise in a larger cell. Its form leaves a lasting rearrangement of the film. Its form is of a sort that in HSE06 is almost never as stable as charge +1, except in Ga-rich films with no In.", "r²SCAN": 0.16, "LAK": 0.08, "HSE06": 0.05}, {"member": "cell 6, site 103, Zn 16 (3 O)", "note": "Its form is shallow in r²SCAN, and may ionise in a larger cell. Its form leaves a lasting rearrangement of the film. Its form is of a sort that in HSE06 is almost never as stable as charge +1, except in Ga-rich films with no In.", "r²SCAN": 0.16, "LAK": 0.13, "HSE06": 0.09}, {"member": "cell 6, site 120, Zn 60 (3 O)", "note": "Its form is shallow in r²SCAN, and may ionise in a larger cell. Its form leaves a lasting rearrangement of the film. Its form is of a sort that in HSE06 is almost never as stable as charge +1, except in Ga-rich films with no In.", "r²SCAN": -0.14, "LAK": -0.22, "HSE06": -0.21}, {"member": "cell 6, site 72, Zn 27 (3 O)", "note": "Its form is shallow in r²SCAN, and may ionise in a larger cell. Its form is of a sort that in HSE06 is almost never as stable as charge +1, except in Ga-rich films with no In.", "r²SCAN": 0.03, "LAK": -0.02, "HSE06": -0.01}, {"member": "cell 6, site 72, Zn 70 (2 O)", "note": "Its form is shallow in r²SCAN, and may ionise in a larger cell. Its form is of a sort that in HSE06 is almost never as stable as charge +1, except in Ga-rich films with no In.", "r²SCAN": 0.14, "LAK": 0.09, "HSE06": 0.07}, {"member": "cell 6, site 99, Zn 58 (3 O)", "note": "Its form is shallow in r²SCAN, and may ionise in a larger cell. Its form is of a sort that in HSE06 is almost never as stable as charge +1, except in Ga-rich films with no In.", "r²SCAN": -0.08, "LAK": -0.11, "HSE06": -0.15}], "agreement": {"margin": 0.05, "all methods": {"on_each_member's_sign": {"agree": 22, "disagree": 0, "too_close_to_tell": 8}, "on_each_pair's_order": {"agree": 371, "disagree": 0, "too_close_to_tell": 64}}, "LAK against r²SCAN": {"on_each_member's_sign": {"agree": 23, "disagree": 0, "too_close_to_tell": 7}, "on_each_pair's_order": {"agree": 378, "disagree": 0, "too_close_to_tell": 57}, "mean_difference": -0.069, "mean_absolute_difference_as_percent_of_the_mean_size": 32.1, "mean_absolute_difference_in_changes_between_members_as_percent_of_their_mean_size": 13.9}, "HSE06 against r²SCAN": {"on_each_member's_sign": {"agree": 23, "disagree": 0, "too_close_to_tell": 7}, "on_each_pair's_order": {"agree": 375, "disagree": 0, "too_close_to_tell": 60}, "mean_difference": -0.0677, "mean_absolute_difference_as_percent_of_the_mean_size": 31.5, "mean_absolute_difference_in_changes_between_members_as_percent_of_their_mean_size": 13.9}}}, {"quantity": "the Zn 2p shift of the nearest metal to an H on metal at charge −1, with the hole, in eV", "methods_and_checks": ["Plane-wave PAW DFT in VASP 6.6.1, with the potentials In_d, Ga_d_GW, Zn, O and H, at 450 eV, in a periodic amorphous cell of about 72 metal atoms, made self-consistent at the one k-point (¼, ¼, ¼). Each run begins with a rough one in PBEsol, which in a charged cell gives a BRMIX warning, as it starts from neutral atoms. Every run is a single point at a structure that r²SCAN relaxed in our DFT code, in a cell that a learned potential had quenched. A defect's structure is a minimum from a search about one site. It needn't be the lowest there, nor its charge the stable one. The cell has one defect for about 100 O, and a uniform background cancels any charge. Its O are matched to the perfect film's by the least movement, which also names any vacant site, and a distance from the defect is from the nearest of that site and its H. r²SCAN and LAK are meta-GGAs, and HSE06 is a screened hybrid. A shift is a core electron's binding energy, as XPS sees it, less its element's mean in the perfect cell. An initial-state shift has no hole, and is that of the depth of r²SCAN's 1s level, for the metals too. A shift with the hole comes from the cost in total energy of taking an electron from one atom's O 1s, In 3d, Ga 2p or Zn 2p shell and out of the cell, while the valence electrons relax, without spin, and the atoms and the other core electrons are held. That cost less the 1s level's depth is set against its mean over eight O, or two atoms of that metal, drawn at random from the perfect cell, and the difference is added to the initial-state shift. A defect's cell is aligned with the perfect one on the levels of the half of the atoms that lie furthest from the defect. The atoms described are any hydroxyl's O, the nearest metal to any H on metal and, where electrons are trapped, the nearby metal or pair of metals whose spheres gain most s electrons in r²SCAN. Beside an H, those must also match the metals that hold the electrons in our DFT code. If that leaves no O or no metal, the most changed one is added, which is that within 4 Å whose 1s level the defect moves most, up or down. In, Ga and Zn count as bonded to O within 2.65, 2.35 and 2.5 Å, and to H within 2.45, 2.2 and 2.25, and H to O within 1.3. An initial-state shift can have the wrong sign beside a defect: in our first 450 or so defects, r²SCAN's hole added 0.4 to 1.0 eV at a hydroxyl, and took 0.3 to 1.0 eV from a metal with trapped electrons, 0.2 ± 0.1 from a hydride's metal and 0.1 ± 0.2 from an O beside a vacancy. Beside a charged defect that was alone, with no free carriers, the shifts would be roughly 0.2 eV higher for each positive charge and lower for each negative one, which can be 100% of them, and that isn't added. The few drawn atoms leave the zero of the shifts with a hole unsure by about 0.04 eV, or 8% of a shift of 0.5 eV. In five defects' cells, a cutoff of 600 eV or four k-points moved r²SCAN's shifts by at most 0.01 eV, or 2% of their mean size. Between gases, such shifts were within about 5% of those of PySCF with all electrons, though each metal had only two or three gases. No larger cell was tried, and no second code has repeated a film. Against hydroxyls' measured O 1s shifts in eight crystalline hydroxides and oxyhydroxides, r²SCAN's were 14% (0.16 eV) off on average, mostly too small, which passes our bar of 25%. LAK's and HSE06's were 12% off. In amorphous InGaZnO₄, ZnGa₂O₄ and ZnAl₂O₄, seven separations of O 1s from a metal's line, less the same in that metal's own oxide, were 92% (0.23 eV) off in r²SCAN, which misses that bar, though the sources themselves scatter by 0.1 to 0.3 eV. The shifts of metal–metal bonds in GaSe and InSe had the right sign and were 33% too small, but are too few for a test. No shift at a vacancy or a hydride was checked."], "members": [{"member": "cell 1, site 129, Zn 43 (4 O and 1 H)", "note": "Its form is of a sort that usually isn't the lowest at this charge.", "r²SCAN": 0.67, "LAK": 0.72, "HSE06": 0.64}, {"member": "cell 1, site 131, Zn 68 (3 O and 1 H)", "note": "Its form is of a sort that usually isn't the lowest at this charge.", "r²SCAN": 0.26, "LAK": 0.24, "HSE06": 0.27}, {"member": "cell 1, site 141, Zn 19 (3 O and 1 H)", "note": "Its form is of a sort that usually isn't the lowest at this charge.", "r²SCAN": 0.3, "LAK": 0.32, "HSE06": 0.3}, {"member": "cell 1, site 148, Zn 34 (3 O and 1 H)", "note": "Its form is of a sort that usually isn't the lowest at this charge.", "r²SCAN": 0.07, "LAK": 0.03, "HSE06": 0.05}, {"member": "cell 2, site 101, Zn 41 (3 O and 1 H)", "note": "Its form lies over another that a wider search found at its site. Its form is of a sort that usually isn't the lowest at this charge.", "r²SCAN": -0.36, "LAK": -0.44, "HSE06": -0.4}, {"member": "cell 2, site 101, from a later search, Zn 48 (3 O and 1 H)", "note": "Its form is of a sort that usually isn't the lowest at this charge.", "r²SCAN": 0.51, "LAK": 0.46, "HSE06": 0.51}, {"member": "cell 2, site 143, Zn 50 (4 O and 1 H)", "note": "Its form is of a sort that usually isn't the lowest at this charge.", "r²SCAN": 0.19, "LAK": 0.16, "HSE06": 0.18}, {"member": "cell 2, site 79, Zn 42 (3 O and 1 H)", "note": "Its form is of a sort that usually isn't the lowest at this charge.", "r²SCAN": 0.15, "LAK": 0.11, "HSE06": 0.13}, {"member": "cell 2, site 94, Zn 56 (3 O and 1 H)", "note": "Its form is of a sort that usually isn't the lowest at this charge.", "r²SCAN": -0.02, "LAK": -0.07, "HSE06": -0.05}, {"member": "cell 3, site 145, Zn 53 (3 O and 1 H)", "note": "Its form leaves a lasting rearrangement of the film. Its form is of a sort that usually isn't the lowest at this charge.", "r²SCAN": -0.03, "LAK": -0.09, "HSE06": -0.04}, {"member": "cell 3, site 78, Zn 35 (3 O and 1 H)", "note": "Its form is of a sort that usually isn't the lowest at this charge.", "r²SCAN": 0.04, "LAK": 0.03, "HSE06": 0.01}, {"member": "cell 3, site 88, Zn 38 (3 O and 1 H)", "note": "Its form leaves a lasting rearrangement of the film. Its form is of a sort that usually isn't the lowest at this charge.", "r²SCAN": 0.08, "LAK": 0.05, "HSE06": 0.05}, {"member": "cell 4, site 113, Zn 20 (3 O and 1 H)", "note": "Its form is of a sort that usually isn't the lowest at this charge.", "r²SCAN": 0.21, "LAK": 0.18, "HSE06": 0.2}, {"member": "cell 4, site 115, Zn 68 (3 O and 1 H)", "note": "Its form is of a sort that usually isn't the lowest at this charge.", "r²SCAN": -0.06, "LAK": -0.11, "HSE06": -0.08}, {"member": "cell 4, site 76, Zn 51 (3 O and 1 H)", "note": "Its form is of a sort that usually isn't the lowest at this charge.", "r²SCAN": -0.09, "LAK": -0.13, "HSE06": -0.09}, {"member": "cell 4, site 79, Zn 58 (3 O and 1 H)", "note": "Its form leaves a lasting rearrangement of the film. Its form is of a sort that usually isn't the lowest at this charge.", "r²SCAN": 0.4, "LAK": 0.38, "HSE06": 0.4}, {"member": "cell 5, site 104, Zn 17 (3 O and 1 H)", "note": "Its form leaves a lasting rearrangement of the film. Its form is of a sort that usually isn't the lowest at this charge.", "r²SCAN": 0.12, "LAK": 0.07, "HSE06": 0.12}, {"member": "cell 5, site 81, Zn 53 (3 O and 1 H)", "note": "Its form is of a sort that usually isn't the lowest at this charge.", "r²SCAN": 0.47, "LAK": 0.42, "HSE06": 0.48}, {"member": "cell 6, site 103, Zn 71 (3 O and 1 H)", "note": "Its form leaves a lasting rearrangement of the film. Its form is of a sort that usually isn't the lowest at this charge. Its form relaxes to another structure in HSE06.", "r²SCAN": -0.03, "LAK": -0.06, "HSE06": -0.04}, {"member": "cell 6, site 120, Zn 48 (3 O and 1 H)", "note": "Its form is of a sort that usually isn't the lowest at this charge.", "r²SCAN": -0.29, "LAK": -0.33, "HSE06": -0.3}, {"member": "cell 6, site 72, Zn 30 (4 O and 1 H)", "note": "Its form is of a sort that usually isn't the lowest at this charge.", "r²SCAN": -0.27, "LAK": -0.27, "HSE06": -0.3}, {"member": "cell 6, site 99, Zn 27 (3 O and 1 H)", "note": "Its form is of a sort that usually isn't the lowest at this charge.", "r²SCAN": 0.02, "LAK": -0.02, "HSE06": 0.01}], "agreement": {"margin": 0.05, "all methods": {"on_each_member's_sign": {"agree": 15, "disagree": 0, "too_close_to_tell": 7}, "on_each_pair's_order": {"agree": 199, "disagree": 0, "too_close_to_tell": 32}}, "LAK against r²SCAN": {"on_each_member's_sign": {"agree": 15, "disagree": 0, "too_close_to_tell": 7}, "on_each_pair's_order": {"agree": 204, "disagree": 0, "too_close_to_tell": 27}, "mean_difference": -0.0314, "mean_absolute_difference_as_percent_of_the_mean_size": 17.9, "mean_absolute_difference_in_changes_between_members_as_percent_of_their_mean_size": 9.8}, "HSE06 against r²SCAN": {"on_each_member's_sign": {"agree": 15, "disagree": 0, "too_close_to_tell": 7}, "on_each_pair's_order": {"agree": 201, "disagree": 0, "too_close_to_tell": 30}, "mean_difference": -0.0132, "mean_absolute_difference_as_percent_of_the_mean_size": 7.1, "mean_absolute_difference_in_changes_between_members_as_percent_of_their_mean_size": 5.5}}}, {"quantity": "the In 3d shift of the most changed metal within 4 Å at charge +1, with the hole, in eV", "methods_and_checks": ["Plane-wave PAW DFT in VASP 6.6.1, with the potentials In_d, Ga_d_GW, Zn, O and H, at 450 eV, in a periodic amorphous cell of about 72 metal atoms, made self-consistent at the one k-point (¼, ¼, ¼). Each run begins with a rough one in PBEsol, which in a charged cell gives a BRMIX warning, as it starts from neutral atoms. Every run is a single point at a structure that r²SCAN relaxed in our DFT code, in a cell that a learned potential had quenched. A defect's structure is a minimum from a search about one site. It needn't be the lowest there, nor its charge the stable one. The cell has one defect for about 100 O, and a uniform background cancels any charge. Its O are matched to the perfect film's by the least movement, which also names any vacant site, and a distance from the defect is from the nearest of that site and its H. r²SCAN and LAK are meta-GGAs, and HSE06 is a screened hybrid. A shift is a core electron's binding energy, as XPS sees it, less its element's mean in the perfect cell. An initial-state shift has no hole, and is that of the depth of r²SCAN's 1s level, for the metals too. A shift with the hole comes from the cost in total energy of taking an electron from one atom's O 1s, In 3d, Ga 2p or Zn 2p shell and out of the cell, while the valence electrons relax, without spin, and the atoms and the other core electrons are held. That cost less the 1s level's depth is set against its mean over eight O, or two atoms of that metal, drawn at random from the perfect cell, and the difference is added to the initial-state shift. A defect's cell is aligned with the perfect one on the levels of the half of the atoms that lie furthest from the defect. The atoms described are any hydroxyl's O, the nearest metal to any H on metal and, where electrons are trapped, the nearby metal or pair of metals whose spheres gain most s electrons in r²SCAN. Beside an H, those must also match the metals that hold the electrons in our DFT code. If that leaves no O or no metal, the most changed one is added, which is that within 4 Å whose 1s level the defect moves most, up or down. In, Ga and Zn count as bonded to O within 2.65, 2.35 and 2.5 Å, and to H within 2.45, 2.2 and 2.25, and H to O within 1.3. An initial-state shift can have the wrong sign beside a defect: in our first 450 or so defects, r²SCAN's hole added 0.4 to 1.0 eV at a hydroxyl, and took 0.3 to 1.0 eV from a metal with trapped electrons, 0.2 ± 0.1 from a hydride's metal and 0.1 ± 0.2 from an O beside a vacancy. Beside a charged defect that was alone, with no free carriers, the shifts would be roughly 0.2 eV higher for each positive charge and lower for each negative one, which can be 100% of them, and that isn't added. The few drawn atoms leave the zero of the shifts with a hole unsure by about 0.04 eV, or 8% of a shift of 0.5 eV. In five defects' cells, a cutoff of 600 eV or four k-points moved r²SCAN's shifts by at most 0.01 eV, or 2% of their mean size. Between gases, such shifts were within about 5% of those of PySCF with all electrons, though each metal had only two or three gases. No larger cell was tried, and no second code has repeated a film. Against hydroxyls' measured O 1s shifts in eight crystalline hydroxides and oxyhydroxides, r²SCAN's were 14% (0.16 eV) off on average, mostly too small, which passes our bar of 25%. LAK's and HSE06's were 12% off. In amorphous InGaZnO₄, ZnGa₂O₄ and ZnAl₂O₄, seven separations of O 1s from a metal's line, less the same in that metal's own oxide, were 92% (0.23 eV) off in r²SCAN, which misses that bar, though the sources themselves scatter by 0.1 to 0.3 eV. The shifts of metal–metal bonds in GaSe and InSe had the right sign and were 33% too small, but are too few for a test. No shift at a vacancy or a hydride was checked."], "members": [{"member": "cell 1, site 141, In 10 (5 O)", "note": "Its form leaves a lasting rearrangement of the film.", "r²SCAN": -0.05, "LAK": -0.06, "HSE06": -0.02}, {"member": "cell 3, site 78, In 3 (6 O)", "note": "Its form lies over another that a wider search found at its site.", "r²SCAN": -0.17, "LAK": -0.16, "HSE06": -0.14}], "agreement": {"margin": 0.05, "all methods": {"on_each_member's_sign": {"agree": 1, "disagree": 0, "too_close_to_tell": 1}, "on_each_pair's_order": {"agree": 1, "disagree": 0}}, "LAK against r²SCAN": {"on_each_member's_sign": {"agree": 1, "disagree": 0, "too_close_to_tell": 1}, "on_each_pair's_order": {"agree": 1, "disagree": 0}, "mean_difference": 0.0, "mean_absolute_difference_as_percent_of_the_mean_size": 9.1, "mean_absolute_difference_in_changes_between_members_as_percent_of_their_mean_size": 16.7}, "HSE06 against r²SCAN": {"on_each_member's_sign": {"agree": 1, "disagree": 0, "too_close_to_tell": 1}, "on_each_pair's_order": {"agree": 1, "disagree": 0}, "mean_difference": 0.03, "mean_absolute_difference_as_percent_of_the_mean_size": 27.3, "mean_absolute_difference_in_changes_between_members_as_percent_of_their_mean_size": 0.0}}}, {"quantity": "the In 3d shift of the nearest metal to an H on metal at charge −1, with the hole, in eV", "methods_and_checks": ["Plane-wave PAW DFT in VASP 6.6.1, with the potentials In_d, Ga_d_GW, Zn, O and H, at 450 eV, in a periodic amorphous cell of about 72 metal atoms, made self-consistent at the one k-point (¼, ¼, ¼). Each run begins with a rough one in PBEsol, which in a charged cell gives a BRMIX warning, as it starts from neutral atoms. Every run is a single point at a structure that r²SCAN relaxed in our DFT code, in a cell that a learned potential had quenched. A defect's structure is a minimum from a search about one site. It needn't be the lowest there, nor its charge the stable one. The cell has one defect for about 100 O, and a uniform background cancels any charge. Its O are matched to the perfect film's by the least movement, which also names any vacant site, and a distance from the defect is from the nearest of that site and its H. r²SCAN and LAK are meta-GGAs, and HSE06 is a screened hybrid. A shift is a core electron's binding energy, as XPS sees it, less its element's mean in the perfect cell. An initial-state shift has no hole, and is that of the depth of r²SCAN's 1s level, for the metals too. A shift with the hole comes from the cost in total energy of taking an electron from one atom's O 1s, In 3d, Ga 2p or Zn 2p shell and out of the cell, while the valence electrons relax, without spin, and the atoms and the other core electrons are held. That cost less the 1s level's depth is set against its mean over eight O, or two atoms of that metal, drawn at random from the perfect cell, and the difference is added to the initial-state shift. A defect's cell is aligned with the perfect one on the levels of the half of the atoms that lie furthest from the defect. The atoms described are any hydroxyl's O, the nearest metal to any H on metal and, where electrons are trapped, the nearby metal or pair of metals whose spheres gain most s electrons in r²SCAN. Beside an H, those must also match the metals that hold the electrons in our DFT code. If that leaves no O or no metal, the most changed one is added, which is that within 4 Å whose 1s level the defect moves most, up or down. In, Ga and Zn count as bonded to O within 2.65, 2.35 and 2.5 Å, and to H within 2.45, 2.2 and 2.25, and H to O within 1.3. An initial-state shift can have the wrong sign beside a defect: in our first 450 or so defects, r²SCAN's hole added 0.4 to 1.0 eV at a hydroxyl, and took 0.3 to 1.0 eV from a metal with trapped electrons, 0.2 ± 0.1 from a hydride's metal and 0.1 ± 0.2 from an O beside a vacancy. Beside a charged defect that was alone, with no free carriers, the shifts would be roughly 0.2 eV higher for each positive charge and lower for each negative one, which can be 100% of them, and that isn't added. The few drawn atoms leave the zero of the shifts with a hole unsure by about 0.04 eV, or 8% of a shift of 0.5 eV. In five defects' cells, a cutoff of 600 eV or four k-points moved r²SCAN's shifts by at most 0.01 eV, or 2% of their mean size. Between gases, such shifts were within about 5% of those of PySCF with all electrons, though each metal had only two or three gases. No larger cell was tried, and no second code has repeated a film. Against hydroxyls' measured O 1s shifts in eight crystalline hydroxides and oxyhydroxides, r²SCAN's were 14% (0.16 eV) off on average, mostly too small, which passes our bar of 25%. LAK's and HSE06's were 12% off. In amorphous InGaZnO₄, ZnGa₂O₄ and ZnAl₂O₄, seven separations of O 1s from a metal's line, less the same in that metal's own oxide, were 92% (0.23 eV) off in r²SCAN, which misses that bar, though the sources themselves scatter by 0.1 to 0.3 eV. The shifts of metal–metal bonds in GaSe and InSe had the right sign and were 33% too small, but are too few for a test. No shift at a vacancy or a hydride was checked."], "members": [{"member": "cell 3, site 128, In 11 (5 O and 1 H)", "note": "Its form is of a sort that usually isn't the lowest at this charge.", "r²SCAN": -0.45, "LAK": -0.46, "HSE06": -0.45}, {"member": "cell 5, site 147, In 11 (5 O and 1 H)", "note": "Its form leaves a lasting rearrangement of the film. Its form is of a sort that usually isn't the lowest at this charge.", "r²SCAN": -0.12, "LAK": -0.12, "HSE06": -0.17}], "agreement": {"margin": 0.05, "all methods": {"on_each_member's_sign": {"agree": 2, "disagree": 0}, "on_each_pair's_order": {"agree": 1, "disagree": 0}}, "LAK against r²SCAN": {"on_each_member's_sign": {"agree": 2, "disagree": 0}, "on_each_pair's_order": {"agree": 1, "disagree": 0}, "mean_difference": -0.005, "mean_absolute_difference_as_percent_of_the_mean_size": 1.8, "mean_absolute_difference_in_changes_between_members_as_percent_of_their_mean_size": 3.0}, "HSE06 against r²SCAN": {"on_each_member's_sign": {"agree": 2, "disagree": 0}, "on_each_pair's_order": {"agree": 1, "disagree": 0}, "mean_difference": -0.025, "mean_absolute_difference_as_percent_of_the_mean_size": 8.8, "mean_absolute_difference_in_changes_between_members_as_percent_of_their_mean_size": 15.2}}}]}